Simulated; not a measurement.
{"series": "N atoms in place of O in amorphous In–Ga–Zn oxide (In:Ga:Zn = 2:1:1)", "what_changes": "the site, named by the metals about the O that was taken out", "about": "These values are gathered from the members' own records, and the series may have further members that aren't given here. A pair of members is compared in the methods that have both. The methods disagree on it if two put it in opposite orders, each by more than any stated margin, and it's otherwise too close to tell if one is within that margin. Signs are counted likewise. A percentage is null where the mean size is within the margin. Agreement between methods doesn't show that they're right.", "quantities": [{"quantity": "the level (+1/−1) from the conduction edge, in eV", "methods_and_checks": ["Plane-wave PAW DFT in our DFT code, in periodic amorphous cells of about 72 metal atoms that a learned potential quenched and r²SCAN relaxed. r²SCAN found the structures, and the hybrids are single points there. DD-PBE0 has 1/ε∞ of exact exchange, and HISS is a double range-separated hybrid. Each site is an O that was chosen at random, apart from its cell's others. \"HSE06, relaxed\" is no single point, but has each structure converged again in HSE06. At each charge DFT relaxed starting structures about the site. Where a first round of those gave a form of the wanted sort, with an even number of electrons, a learned potential proposed more. The lowest form of that sort was taken, which needn't be the lowest in the cell. Where hops were searched, it then settled, step by step, into any lower minimum that it reaches with its charge kept, either over less than 0.2 eV or, if that minimum is no hop away, by a way no higher than its lowest hop. The film wasn't annealed about it. At −1 it's the ion N³⁻ at the chosen O's site, or within 2.5 Å of it. At 0 that N has one hole, and at +1 it's bonded to a neighbouring O, wherever the two then lie. A lone N with two holes, or one that is bonded to several O, wasn't searched. A single hole counts as trapped if two atoms have at least 0.45 of its spin in r²SCAN, by Hirshfeld's moments. r²SCAN tends to spread a hole, and to distort the film too little about it. It may find none where a hybrid would, and the hybrids' single points may bind one too weakly. That, or a missed form, would make the correlation energy U too low. A formation energy has the Fermi level at the same method's conduction edge, counts N from ½N₂ and O from ½O₂ at rest, and has Kumagai and Oba's correction for a charge's images. A level (q/q′) is the Fermi level at which those charges' lowest forms tie. Unless they say otherwise, levels are counted from the same method's conduction edge in the perfect cell, with its atoms at rest, so a positive one is in the band. The valence edge is that cell's highest filled level, and a level under it means that the holes would rather be in the band. Two charges' forms may lie at different places, and what is calculated from both then includes the energy of that move. A site that has no such form, as one that traps nothing, has no value. At 30 sites of ten such defects in three compositions, r²SCAN's search was repeated with up to twice the starts and other random shakes. Of their 55 forms, 51 kept their energy within 0.05 eV. The other four differed by 0.3 to 0.5 eV (20 to 35% of r²SCAN's mean gap), two each way, so a search can miss a lower form. In cells four times as large, relaxed again in r²SCAN at the lower cutoff and with no new search, 55 formation energies moved by 0.13 eV, and 39 levels by 0.12 (root mean squares; both about 9% of that gap). Those of charged added O, of two holes and of two trapped electrons moved by up to 0.5. At the same structures, 16 r²SCAN levels differed in VASP by 0.04 eV, and 47 formation energies by 0.08 (root mean squares; 3 and 6% of that gap). From each method's conduction edge, 27 two-electron levels of added O, and of N, F or Cl in an O's place, lay on average 0.60 eV higher in r²SCAN than in the RPA with G₀W₀'s edge, and 0.42 higher in HSE06 (20 and 14% of G₀W₀'s gap). DD-PBE0's and HISS's differed from the RPA's by 2 and 4% of it (root mean squares). No energy or level of this defect in an amorphous film was compared with a measurement, so those and their trends with composition are unchecked. In crystals, the enthalpies of making Zn₃N₂, GaN and InN from their metals' oxides and N₂, with O₂ given off, were compared with measured ones, at 298 K and with r²SCAN's harmonic modes. HSE06's were 8% too low (0.39 eV for each N; a root mean square), which misses our bar of 0.2 eV, DD-PBE0's 8%, r²SCAN's 6% and HISS's 3%. HSE06's changes between metals were off by 22% of the measured changes, within our bar of 50%. In crystalline ZnO, the (0/−1) level's depth under the conduction edge was compared with a measured optical threshold. HSE06's was 45% too shallow (0.95 eV), which misses our bar of 0.3 eV, r²SCAN's 72%, DD-PBE0's 30% and HISS's 27%, though a threshold can overstate a level's depth. There HSE06 puts most of the neutral form's hole on N, as is observed. The level's change between oxides is unchecked. HSE06's gap of amorphous InGaZnO₄ is 21% under measured ones, and DD-PBE0's and HISS's are 8 to 9% over."], "members": [{"member": "cell 1, site 106 (In4)", "r²SCAN": -0.85, "HSE06": -1.04, "DD-PBE0": -1.4, "HISS": -1.43, "HSE06, relaxed": -1.07}, {"member": "cell 1, site 74 (In2Zn2)", "r²SCAN": -0.71, "HSE06": -0.83, "DD-PBE0": -1.2, "HISS": -1.18, "HSE06, relaxed": -0.86}, {"member": "cell 2, site 107 (In3Zn)", "r²SCAN": -0.72, "HSE06": -0.87, "DD-PBE0": -1.25, "HISS": -1.29}, {"member": "cell 2, site 152 (InGa2)", "note": "Its charges' forms lie 2.1 Å apart.", "r²SCAN": -0.5, "HSE06": -0.65, "DD-PBE0": -1.03, "HISS": -1.07, "HSE06, relaxed": -0.71}, {"member": "cell 3, site 115 (In3Zn)", "r²SCAN": -0.82, "HSE06": -0.95, "DD-PBE0": -1.31, "HISS": -1.34, "HSE06, relaxed": -1.01}, {"member": "cell 3, site 146 (InGaZn)", "r²SCAN": -0.46, "HSE06": -0.51, "DD-PBE0": -0.86, "HISS": -0.73, "HSE06, relaxed": -0.56}, {"member": "cell 4, site 132 (In2Zn2)", "note": "Its defect led to a lower form of the cell.", "r²SCAN": -0.68, "HSE06": -0.85, "DD-PBE0": -1.23, "HISS": -1.31, "HSE06, relaxed": -0.88}, {"member": "cell 4, site 79 (In2Ga)", "r²SCAN": -0.46, "HSE06": -0.58, "DD-PBE0": -0.95, "HISS": -0.96, "HSE06, relaxed": -0.62}, {"member": "cell 5, site 146 (InGaZn)", "r²SCAN": -0.16, "HSE06": -0.31, "DD-PBE0": -0.68, "HISS": -0.66, "HSE06, relaxed": -0.33}, {"member": "cell 5, site 77 (In2Zn2)", "r²SCAN": -0.98, "HSE06": -1.21, "DD-PBE0": -1.59, "HISS": -1.73, "HSE06, relaxed": -1.23}, {"member": "cell 6, site 131 (In3)", "note": "Its charges' forms lie 2.2 Å apart.", "r²SCAN": -0.29, "HSE06": -0.47, "DD-PBE0": -0.84, "HISS": -0.86, "HSE06, relaxed": -0.51}, {"member": "cell 6, site 99 (In2Ga)", "r²SCAN": -0.69, "HSE06": -0.84, "DD-PBE0": -1.21, "HISS": -1.25, "HSE06, relaxed": -0.88}, {"member": "cell 7, site 160 (Ga2Zn)", "r²SCAN": -0.57, "HSE06": -0.77, "DD-PBE0": -1.15, "HISS": -1.23, "HSE06, relaxed": -0.81}, {"member": "cell 7, site 90 (InGa2)", "r²SCAN": -0.54, "HSE06": -0.69, "DD-PBE0": -1.06, "HISS": -1.12, "HSE06, relaxed": -0.73}, {"member": "cell 8, site 147 (InGa2Zn)", "r²SCAN": -0.77, "HSE06": -0.95, "DD-PBE0": -1.33, "HISS": -1.44, "HSE06, relaxed": -0.96}, {"member": "cell 8, site 152 (In3Zn)", "r²SCAN": -0.4, "HSE06": -0.59, "DD-PBE0": -0.96, "HISS": -1.0, "HSE06, relaxed": -0.62}], "agreement": {"margin": 0.05, "all methods": {"on_each_member's_sign": {"agree": 16, "disagree": 0}, "on_each_pair's_order": {"agree": 98, "disagree": 2, "too_close_to_tell": 20}}, "HSE06 against r²SCAN": {"on_each_member's_sign": {"agree": 16, "disagree": 0}, "on_each_pair's_order": {"agree": 103, "disagree": 1, "too_close_to_tell": 16}, "mean_difference": -0.157, "mean_absolute_difference_as_percent_of_the_mean_size": 26.1, "mean_absolute_difference_in_changes_between_members_as_percent_of_their_mean_size": 18.0}, "DD-PBE0 against r²SCAN": {"on_each_member's_sign": {"agree": 16, "disagree": 0}, "on_each_pair's_order": {"agree": 102, "disagree": 1, "too_close_to_tell": 17}, "mean_difference": -0.528, "mean_absolute_difference_as_percent_of_the_mean_size": 88.0, "mean_absolute_difference_in_changes_between_members_as_percent_of_their_mean_size": 20.3}, "HISS against r²SCAN": {"on_each_member's_sign": {"agree": 16, "disagree": 0}, "on_each_pair's_order": {"agree": 98, "disagree": 2, "too_close_to_tell": 20}, "mean_difference": -0.562, "mean_absolute_difference_as_percent_of_the_mean_size": 93.8, "mean_absolute_difference_in_changes_between_members_as_percent_of_their_mean_size": 44.1}, "HSE06, relaxed against r²SCAN": {"on_each_member's_sign": {"agree": 15, "disagree": 0}, "on_each_pair's_order": {"agree": 91, "disagree": 1, "too_close_to_tell": 13}, "mean_difference": -0.193, "mean_absolute_difference_as_percent_of_the_mean_size": 32.7, "mean_absolute_difference_in_changes_between_members_as_percent_of_their_mean_size": 16.3}}}, {"quantity": "the level (+1/0) from the conduction edge, in eV", "methods_and_checks": ["Plane-wave PAW DFT in our DFT code, in periodic amorphous cells of about 72 metal atoms that a learned potential quenched and r²SCAN relaxed. r²SCAN found the structures, and the hybrids are single points there. DD-PBE0 has 1/ε∞ of exact exchange, and HISS is a double range-separated hybrid. Each site is an O that was chosen at random, apart from its cell's others. \"HSE06, relaxed\" is no single point, but has each structure converged again in HSE06. At each charge DFT relaxed starting structures about the site. Where a first round of those gave a form of the wanted sort, with an even number of electrons, a learned potential proposed more. The lowest form of that sort was taken, which needn't be the lowest in the cell. Where hops were searched, it then settled, step by step, into any lower minimum that it reaches with its charge kept, either over less than 0.2 eV or, if that minimum is no hop away, by a way no higher than its lowest hop. The film wasn't annealed about it. At −1 it's the ion N³⁻ at the chosen O's site, or within 2.5 Å of it. At 0 that N has one hole, and at +1 it's bonded to a neighbouring O, wherever the two then lie. A lone N with two holes, or one that is bonded to several O, wasn't searched. A single hole counts as trapped if two atoms have at least 0.45 of its spin in r²SCAN, by Hirshfeld's moments. r²SCAN tends to spread a hole, and to distort the film too little about it. It may find none where a hybrid would, and the hybrids' single points may bind one too weakly. That, or a missed form, would make the correlation energy U too low. A formation energy has the Fermi level at the same method's conduction edge, counts N from ½N₂ and O from ½O₂ at rest, and has Kumagai and Oba's correction for a charge's images. A level (q/q′) is the Fermi level at which those charges' lowest forms tie. Unless they say otherwise, levels are counted from the same method's conduction edge in the perfect cell, with its atoms at rest, so a positive one is in the band. The valence edge is that cell's highest filled level, and a level under it means that the holes would rather be in the band. Two charges' forms may lie at different places, and what is calculated from both then includes the energy of that move. A site that has no such form, as one that traps nothing, has no value. At 30 sites of ten such defects in three compositions, r²SCAN's search was repeated with up to twice the starts and other random shakes. Of their 55 forms, 51 kept their energy within 0.05 eV. The other four differed by 0.3 to 0.5 eV (20 to 35% of r²SCAN's mean gap), two each way, so a search can miss a lower form. In cells four times as large, relaxed again in r²SCAN at the lower cutoff and with no new search, 55 formation energies moved by 0.13 eV, and 39 levels by 0.12 (root mean squares; both about 9% of that gap). Those of charged added O, of two holes and of two trapped electrons moved by up to 0.5. At the same structures, 16 r²SCAN levels differed in VASP by 0.04 eV, and 47 formation energies by 0.08 (root mean squares; 3 and 6% of that gap). From each method's conduction edge, 27 two-electron levels of added O, and of N, F or Cl in an O's place, lay on average 0.60 eV higher in r²SCAN than in the RPA with G₀W₀'s edge, and 0.42 higher in HSE06 (20 and 14% of G₀W₀'s gap). DD-PBE0's and HISS's differed from the RPA's by 2 and 4% of it (root mean squares). No energy or level of this defect in an amorphous film was compared with a measurement, so those and their trends with composition are unchecked. In crystals, the enthalpies of making Zn₃N₂, GaN and InN from their metals' oxides and N₂, with O₂ given off, were compared with measured ones, at 298 K and with r²SCAN's harmonic modes. HSE06's were 8% too low (0.39 eV for each N; a root mean square), which misses our bar of 0.2 eV, DD-PBE0's 8%, r²SCAN's 6% and HISS's 3%. HSE06's changes between metals were off by 22% of the measured changes, within our bar of 50%. In crystalline ZnO, the (0/−1) level's depth under the conduction edge was compared with a measured optical threshold. HSE06's was 45% too shallow (0.95 eV), which misses our bar of 0.3 eV, r²SCAN's 72%, DD-PBE0's 30% and HISS's 27%, though a threshold can overstate a level's depth. There HSE06 puts most of the neutral form's hole on N, as is observed. The level's change between oxides is unchecked. HSE06's gap of amorphous InGaZnO₄ is 21% under measured ones, and DD-PBE0's and HISS's are 8 to 9% over."], "members": [{"member": "cell 1, site 106 (In4)", "r²SCAN": -0.91, "HSE06": -0.98, "DD-PBE0": -1.36, "HISS": -1.47, "HSE06, relaxed": -1.0}, {"member": "cell 1, site 74 (In2Zn2)", "r²SCAN": -0.97, "HSE06": -0.95, "DD-PBE0": -1.33, "HISS": -1.43, "HSE06, relaxed": -0.98}, {"member": "cell 2, site 107 (In3Zn)", "r²SCAN": -0.71, "HSE06": -0.56, "DD-PBE0": -0.93, "HISS": -0.97}, {"member": "cell 2, site 152 (InGa2)", "r²SCAN": -0.46, "HSE06": -0.52, "DD-PBE0": -0.92, "HISS": -1.16, "HSE06, relaxed": -0.58}, {"member": "cell 3, site 115 (In3Zn)", "r²SCAN": -1.01, "HSE06": -0.97, "DD-PBE0": -1.35, "HISS": -1.45, "HSE06, relaxed": -1.03}, {"member": "cell 3, site 146 (InGaZn)", "r²SCAN": -0.24, "HSE06": -0.11, "DD-PBE0": -0.47, "HISS": -0.41, "HSE06, relaxed": -0.18}, {"member": "cell 4, site 132 (In2Zn2)", "note": "Its defect led to a lower form of the cell.", "r²SCAN": -0.72, "HSE06": -0.59, "DD-PBE0": -0.95, "HISS": -1.01, "HSE06, relaxed": -0.62}, {"member": "cell 4, site 79 (In2Ga)", "r²SCAN": -0.5, "HSE06": -0.47, "DD-PBE0": -0.86, "HISS": -1.03, "HSE06, relaxed": -0.51}, {"member": "cell 5, site 146 (InGaZn)", "r²SCAN": -0.48, "HSE06": -0.56, "DD-PBE0": -0.97, "HISS": -1.18, "HSE06, relaxed": -0.58}, {"member": "cell 5, site 77 (In2Zn2)", "r²SCAN": -1.41, "HSE06": -1.45, "DD-PBE0": -1.85, "HISS": -2.11, "HSE06, relaxed": -1.46}, {"member": "cell 6, site 131 (In3)", "r²SCAN": -0.2, "HSE06": -0.3, "DD-PBE0": -0.69, "HISS": -0.89, "HSE06, relaxed": -0.36}, {"member": "cell 6, site 99 (In2Ga)", "r²SCAN": -1.23, "HSE06": -1.31, "DD-PBE0": -1.71, "HISS": -1.95, "HSE06, relaxed": -1.34}, {"member": "cell 7, site 160 (Ga2Zn)", "r²SCAN": -0.63, "HSE06": -0.66, "DD-PBE0": -1.05, "HISS": -1.21, "HSE06, relaxed": -0.68}, {"member": "cell 7, site 90 (InGa2)", "r²SCAN": -1.08, "HSE06": -1.14, "DD-PBE0": -1.54, "HISS": -1.76, "HSE06, relaxed": -1.15}, {"member": "cell 8, site 147 (InGa2Zn)", "r²SCAN": -0.59, "HSE06": -0.42, "DD-PBE0": -0.78, "HISS": -0.84, "HSE06, relaxed": -0.49}, {"member": "cell 8, site 152 (In3Zn)", "r²SCAN": -0.16, "HSE06": -0.12, "DD-PBE0": -0.49, "HISS": -0.53, "HSE06, relaxed": -0.16}], "agreement": {"margin": 0.05, "all methods": {"on_each_member's_sign": {"agree": 16, "disagree": 0}, "on_each_pair's_order": {"agree": 95, "disagree": 11, "too_close_to_tell": 14}}, "HSE06 against r²SCAN": {"on_each_member's_sign": {"agree": 16, "disagree": 0}, "on_each_pair's_order": {"agree": 101, "disagree": 4, "too_close_to_tell": 15}, "mean_difference": 0.0119, "mean_absolute_difference_as_percent_of_the_mean_size": 10.9, "mean_absolute_difference_in_changes_between_members_as_percent_of_their_mean_size": 24.1}, "DD-PBE0 against r²SCAN": {"on_each_member's_sign": {"agree": 16, "disagree": 0}, "on_each_pair's_order": {"agree": 100, "disagree": 5, "too_close_to_tell": 15}, "mean_difference": -0.372, "mean_absolute_difference_as_percent_of_the_mean_size": 52.7, "mean_absolute_difference_in_changes_between_members_as_percent_of_their_mean_size": 27.9}, "HISS against r²SCAN": {"on_each_member's_sign": {"agree": 16, "disagree": 0}, "on_each_pair's_order": {"agree": 95, "disagree": 11, "too_close_to_tell": 14}, "mean_difference": -0.506, "mean_absolute_difference_as_percent_of_the_mean_size": 71.7, "mean_absolute_difference_in_changes_between_members_as_percent_of_their_mean_size": 50.6}, "HSE06, relaxed against r²SCAN": {"on_each_member's_sign": {"agree": 15, "disagree": 0}, "on_each_pair's_order": {"agree": 89, "disagree": 3, "too_close_to_tell": 13}, "mean_difference": -0.0353, "mean_absolute_difference_as_percent_of_the_mean_size": 9.9, "mean_absolute_difference_in_changes_between_members_as_percent_of_their_mean_size": 20.1}}}, {"quantity": "the level (0/−1) from the conduction edge, in eV", "methods_and_checks": ["Plane-wave PAW DFT in our DFT code, in periodic amorphous cells of about 72 metal atoms that a learned potential quenched and r²SCAN relaxed. r²SCAN found the structures, and the hybrids are single points there. DD-PBE0 has 1/ε∞ of exact exchange, and HISS is a double range-separated hybrid. Each site is an O that was chosen at random, apart from its cell's others. \"HSE06, relaxed\" is no single point, but has each structure converged again in HSE06. At each charge DFT relaxed starting structures about the site. Where a first round of those gave a form of the wanted sort, with an even number of electrons, a learned potential proposed more. The lowest form of that sort was taken, which needn't be the lowest in the cell. Where hops were searched, it then settled, step by step, into any lower minimum that it reaches with its charge kept, either over less than 0.2 eV or, if that minimum is no hop away, by a way no higher than its lowest hop. The film wasn't annealed about it. At −1 it's the ion N³⁻ at the chosen O's site, or within 2.5 Å of it. At 0 that N has one hole, and at +1 it's bonded to a neighbouring O, wherever the two then lie. A lone N with two holes, or one that is bonded to several O, wasn't searched. A single hole counts as trapped if two atoms have at least 0.45 of its spin in r²SCAN, by Hirshfeld's moments. r²SCAN tends to spread a hole, and to distort the film too little about it. It may find none where a hybrid would, and the hybrids' single points may bind one too weakly. That, or a missed form, would make the correlation energy U too low. A formation energy has the Fermi level at the same method's conduction edge, counts N from ½N₂ and O from ½O₂ at rest, and has Kumagai and Oba's correction for a charge's images. A level (q/q′) is the Fermi level at which those charges' lowest forms tie. Unless they say otherwise, levels are counted from the same method's conduction edge in the perfect cell, with its atoms at rest, so a positive one is in the band. The valence edge is that cell's highest filled level, and a level under it means that the holes would rather be in the band. Two charges' forms may lie at different places, and what is calculated from both then includes the energy of that move. A site that has no such form, as one that traps nothing, has no value. At 30 sites of ten such defects in three compositions, r²SCAN's search was repeated with up to twice the starts and other random shakes. Of their 55 forms, 51 kept their energy within 0.05 eV. The other four differed by 0.3 to 0.5 eV (20 to 35% of r²SCAN's mean gap), two each way, so a search can miss a lower form. In cells four times as large, relaxed again in r²SCAN at the lower cutoff and with no new search, 55 formation energies moved by 0.13 eV, and 39 levels by 0.12 (root mean squares; both about 9% of that gap). Those of charged added O, of two holes and of two trapped electrons moved by up to 0.5. At the same structures, 16 r²SCAN levels differed in VASP by 0.04 eV, and 47 formation energies by 0.08 (root mean squares; 3 and 6% of that gap). From each method's conduction edge, 27 two-electron levels of added O, and of N, F or Cl in an O's place, lay on average 0.60 eV higher in r²SCAN than in the RPA with G₀W₀'s edge, and 0.42 higher in HSE06 (20 and 14% of G₀W₀'s gap). DD-PBE0's and HISS's differed from the RPA's by 2 and 4% of it (root mean squares). No energy or level of this defect in an amorphous film was compared with a measurement, so those and their trends with composition are unchecked. In crystals, the enthalpies of making Zn₃N₂, GaN and InN from their metals' oxides and N₂, with O₂ given off, were compared with measured ones, at 298 K and with r²SCAN's harmonic modes. HSE06's were 8% too low (0.39 eV for each N; a root mean square), which misses our bar of 0.2 eV, DD-PBE0's 8%, r²SCAN's 6% and HISS's 3%. HSE06's changes between metals were off by 22% of the measured changes, within our bar of 50%. In crystalline ZnO, the (0/−1) level's depth under the conduction edge was compared with a measured optical threshold. HSE06's was 45% too shallow (0.95 eV), which misses our bar of 0.3 eV, r²SCAN's 72%, DD-PBE0's 30% and HISS's 27%, though a threshold can overstate a level's depth. There HSE06 puts most of the neutral form's hole on N, as is observed. The level's change between oxides is unchecked. HSE06's gap of amorphous InGaZnO₄ is 21% under measured ones, and DD-PBE0's and HISS's are 8 to 9% over."], "members": [{"member": "cell 1, site 106 (In4)", "r²SCAN": -0.79, "HSE06": -1.1, "DD-PBE0": -1.45, "HISS": -1.4, "HSE06, relaxed": -1.13}, {"member": "cell 1, site 74 (In2Zn2)", "r²SCAN": -0.44, "HSE06": -0.72, "DD-PBE0": -1.07, "HISS": -0.94, "HSE06, relaxed": -0.74}, {"member": "cell 2, site 107 (In3Zn)", "r²SCAN": -0.73, "HSE06": -1.18, "DD-PBE0": -1.57, "HISS": -1.62, "HSE06, relaxed": -1.22}, {"member": "cell 2, site 152 (InGa2)", "r²SCAN": -0.53, "HSE06": -0.78, "DD-PBE0": -1.13, "HISS": -0.98, "HSE06, relaxed": -0.84}, {"member": "cell 3, site 115 (In3Zn)", "r²SCAN": -0.62, "HSE06": -0.92, "DD-PBE0": -1.28, "HISS": -1.23, "HSE06, relaxed": -0.99}, {"member": "cell 3, site 146 (InGaZn)", "r²SCAN": -0.67, "HSE06": -0.92, "DD-PBE0": -1.25, "HISS": -1.06, "HSE06, relaxed": -0.94}, {"member": "cell 4, site 132 (In2Zn2)", "note": "Its defect led to a lower form of the cell.", "r²SCAN": -0.63, "HSE06": -1.12, "DD-PBE0": -1.5, "HISS": -1.6, "HSE06, relaxed": -1.13}, {"member": "cell 4, site 79 (In2Ga)", "r²SCAN": -0.43, "HSE06": -0.69, "DD-PBE0": -1.03, "HISS": -0.89, "HSE06, relaxed": -0.73}, {"member": "cell 5, site 146 (InGaZn)", "r²SCAN": 0.16, "HSE06": -0.06, "DD-PBE0": -0.39, "HISS": -0.14, "HSE06, relaxed": -0.09}, {"member": "cell 5, site 77 (In2Zn2)", "r²SCAN": -0.55, "HSE06": -0.97, "DD-PBE0": -1.34, "HISS": -1.34, "HSE06, relaxed": -0.99}, {"member": "cell 6, site 131 (In3)", "r²SCAN": -0.38, "HSE06": -0.64, "DD-PBE0": -0.98, "HISS": -0.84, "HSE06, relaxed": -0.67}, {"member": "cell 6, site 99 (In2Ga)", "r²SCAN": -0.15, "HSE06": -0.37, "DD-PBE0": -0.71, "HISS": -0.56, "HSE06, relaxed": -0.41}, {"member": "cell 7, site 160 (Ga2Zn)", "r²SCAN": -0.51, "HSE06": -0.89, "DD-PBE0": -1.26, "HISS": -1.25, "HSE06, relaxed": -0.93}, {"member": "cell 7, site 90 (InGa2)", "r²SCAN": 0.0, "HSE06": -0.24, "DD-PBE0": -0.59, "HISS": -0.47, "HSE06, relaxed": -0.31}, {"member": "cell 8, site 147 (InGa2Zn)", "r²SCAN": -0.94, "HSE06": -1.48, "DD-PBE0": -1.88, "HISS": -2.03, "HSE06, relaxed": -1.44}, {"member": "cell 8, site 152 (In3Zn)", "r²SCAN": -0.65, "HSE06": -1.06, "DD-PBE0": -1.43, "HISS": -1.47, "HSE06, relaxed": -1.09}], "agreement": {"margin": 0.05, "all methods": {"on_each_member's_sign": {"agree": 14, "disagree": 1, "too_close_to_tell": 1}, "on_each_pair's_order": {"agree": 100, "disagree": 6, "too_close_to_tell": 14}}, "HSE06 against r²SCAN": {"on_each_member's_sign": {"agree": 14, "disagree": 1, "too_close_to_tell": 1}, "on_each_pair's_order": {"agree": 102, "disagree": 1, "too_close_to_tell": 17}, "mean_difference": -0.33, "mean_absolute_difference_as_percent_of_the_mean_size": 64.5, "mean_absolute_difference_in_changes_between_members_as_percent_of_their_mean_size": 36.4}, "DD-PBE0 against r²SCAN": {"on_each_member's_sign": {"agree": 14, "disagree": 1, "too_close_to_tell": 1}, "on_each_pair's_order": {"agree": 102, "disagree": 3, "too_close_to_tell": 15}, "mean_difference": -0.688, "mean_absolute_difference_as_percent_of_the_mean_size": 134.5, "mean_absolute_difference_in_changes_between_members_as_percent_of_their_mean_size": 43.4}, "HISS against r²SCAN": {"on_each_member's_sign": {"agree": 14, "disagree": 1, "too_close_to_tell": 1}, "on_each_pair's_order": {"agree": 100, "disagree": 6, "too_close_to_tell": 14}, "mean_difference": -0.622, "mean_absolute_difference_as_percent_of_the_mean_size": 121.8, "mean_absolute_difference_in_changes_between_members_as_percent_of_their_mean_size": 83.5}, "HSE06, relaxed against r²SCAN": {"on_each_member's_sign": {"agree": 14, "disagree": 1, "too_close_to_tell": 1}, "on_each_pair's_order": {"agree": 103, "disagree": 1, "too_close_to_tell": 16}, "mean_difference": -0.362, "mean_absolute_difference_as_percent_of_the_mean_size": 70.8, "mean_absolute_difference_in_changes_between_members_as_percent_of_their_mean_size": 32.2}}}, {"quantity": "the level (+1/−1) over the valence edge, in eV", "methods_and_checks": ["Plane-wave PAW DFT in our DFT code, in periodic amorphous cells of about 72 metal atoms that a learned potential quenched and r²SCAN relaxed. r²SCAN found the structures, and the hybrids are single points there. DD-PBE0 has 1/ε∞ of exact exchange, and HISS is a double range-separated hybrid. Each site is an O that was chosen at random, apart from its cell's others. \"HSE06, relaxed\" is no single point, but has each structure converged again in HSE06. At each charge DFT relaxed starting structures about the site. Where a first round of those gave a form of the wanted sort, with an even number of electrons, a learned potential proposed more. The lowest form of that sort was taken, which needn't be the lowest in the cell. Where hops were searched, it then settled, step by step, into any lower minimum that it reaches with its charge kept, either over less than 0.2 eV or, if that minimum is no hop away, by a way no higher than its lowest hop. The film wasn't annealed about it. At −1 it's the ion N³⁻ at the chosen O's site, or within 2.5 Å of it. At 0 that N has one hole, and at +1 it's bonded to a neighbouring O, wherever the two then lie. A lone N with two holes, or one that is bonded to several O, wasn't searched. A single hole counts as trapped if two atoms have at least 0.45 of its spin in r²SCAN, by Hirshfeld's moments. r²SCAN tends to spread a hole, and to distort the film too little about it. It may find none where a hybrid would, and the hybrids' single points may bind one too weakly. That, or a missed form, would make the correlation energy U too low. A formation energy has the Fermi level at the same method's conduction edge, counts N from ½N₂ and O from ½O₂ at rest, and has Kumagai and Oba's correction for a charge's images. A level (q/q′) is the Fermi level at which those charges' lowest forms tie. Unless they say otherwise, levels are counted from the same method's conduction edge in the perfect cell, with its atoms at rest, so a positive one is in the band. The valence edge is that cell's highest filled level, and a level under it means that the holes would rather be in the band. Two charges' forms may lie at different places, and what is calculated from both then includes the energy of that move. A site that has no such form, as one that traps nothing, has no value. At 30 sites of ten such defects in three compositions, r²SCAN's search was repeated with up to twice the starts and other random shakes. Of their 55 forms, 51 kept their energy within 0.05 eV. The other four differed by 0.3 to 0.5 eV (20 to 35% of r²SCAN's mean gap), two each way, so a search can miss a lower form. In cells four times as large, relaxed again in r²SCAN at the lower cutoff and with no new search, 55 formation energies moved by 0.13 eV, and 39 levels by 0.12 (root mean squares; both about 9% of that gap). Those of charged added O, of two holes and of two trapped electrons moved by up to 0.5. At the same structures, 16 r²SCAN levels differed in VASP by 0.04 eV, and 47 formation energies by 0.08 (root mean squares; 3 and 6% of that gap). From each method's conduction edge, 27 two-electron levels of added O, and of N, F or Cl in an O's place, lay on average 0.60 eV higher in r²SCAN than in the RPA with G₀W₀'s edge, and 0.42 higher in HSE06 (20 and 14% of G₀W₀'s gap). DD-PBE0's and HISS's differed from the RPA's by 2 and 4% of it (root mean squares). No energy or level of this defect in an amorphous film was compared with a measurement, so those and their trends with composition are unchecked. In crystals, the enthalpies of making Zn₃N₂, GaN and InN from their metals' oxides and N₂, with O₂ given off, were compared with measured ones, at 298 K and with r²SCAN's harmonic modes. HSE06's were 8% too low (0.39 eV for each N; a root mean square), which misses our bar of 0.2 eV, DD-PBE0's 8%, r²SCAN's 6% and HISS's 3%. HSE06's changes between metals were off by 22% of the measured changes, within our bar of 50%. In crystalline ZnO, the (0/−1) level's depth under the conduction edge was compared with a measured optical threshold. HSE06's was 45% too shallow (0.95 eV), which misses our bar of 0.3 eV, r²SCAN's 72%, DD-PBE0's 30% and HISS's 27%, though a threshold can overstate a level's depth. There HSE06 puts most of the neutral form's hole on N, as is observed. The level's change between oxides is unchecked. HSE06's gap of amorphous InGaZnO₄ is 21% under measured ones, and DD-PBE0's and HISS's are 8 to 9% over."], "members": [{"member": "cell 1, site 106 (In4)", "r²SCAN": 0.54, "HSE06": 1.42, "DD-PBE0": 1.91, "HISS": 1.94, "HSE06, relaxed": 1.45}, {"member": "cell 1, site 74 (In2Zn2)", "r²SCAN": 0.68, "HSE06": 1.62, "DD-PBE0": 2.11, "HISS": 2.2, "HSE06, relaxed": 1.66}, {"member": "cell 2, site 107 (In3Zn)", "r²SCAN": 0.53, "HSE06": 1.43, "DD-PBE0": 1.91, "HISS": 1.94}, {"member": "cell 2, site 152 (InGa2)", "note": "Its charges' forms lie 2.1 Å apart.", "r²SCAN": 0.75, "HSE06": 1.65, "DD-PBE0": 2.13, "HISS": 2.16, "HSE06, relaxed": 1.71}, {"member": "cell 3, site 115 (In3Zn)", "r²SCAN": 0.5, "HSE06": 1.44, "DD-PBE0": 1.93, "HISS": 2.02, "HSE06, relaxed": 1.45}, {"member": "cell 3, site 146 (InGaZn)", "r²SCAN": 0.86, "HSE06": 1.87, "DD-PBE0": 2.39, "HISS": 2.63, "HSE06, relaxed": 1.9}, {"member": "cell 4, site 132 (In2Zn2)", "note": "Its defect led to a lower form of the cell.", "r²SCAN": 0.51, "HSE06": 1.37, "DD-PBE0": 1.85, "HISS": 1.84, "HSE06, relaxed": 1.4}, {"member": "cell 4, site 79 (In2Ga)", "r²SCAN": 0.77, "HSE06": 1.76, "DD-PBE0": 2.25, "HISS": 2.31, "HSE06, relaxed": 1.76}, {"member": "cell 5, site 146 (InGaZn)", "r²SCAN": 1.1, "HSE06": 2.03, "DD-PBE0": 2.52, "HISS": 2.59, "HSE06, relaxed": 2.06}, {"member": "cell 5, site 77 (In2Zn2)", "r²SCAN": 0.28, "HSE06": 1.14, "DD-PBE0": 1.61, "HISS": 1.52, "HSE06, relaxed": 1.17}, {"member": "cell 6, site 131 (In3)", "note": "Its charges' forms lie 2.2 Å apart.", "r²SCAN": 0.75, "HSE06": 1.65, "DD-PBE0": 2.14, "HISS": 2.18, "HSE06, relaxed": 1.68}, {"member": "cell 6, site 99 (In2Ga)", "r²SCAN": 0.35, "HSE06": 1.28, "DD-PBE0": 1.77, "HISS": 1.8, "HSE06, relaxed": 1.32}, {"member": "cell 7, site 160 (Ga2Zn)", "r²SCAN": 0.78, "HSE06": 1.7, "DD-PBE0": 2.18, "HISS": 2.16, "HSE06, relaxed": 1.7}, {"member": "cell 7, site 90 (InGa2)", "r²SCAN": 0.81, "HSE06": 1.78, "DD-PBE0": 2.26, "HISS": 2.27, "HSE06, relaxed": 1.78}, {"member": "cell 8, site 147 (InGa2Zn)", "r²SCAN": 0.41, "HSE06": 1.3, "DD-PBE0": 1.77, "HISS": 1.72, "HSE06, relaxed": 1.37}, {"member": "cell 8, site 152 (In3Zn)", "r²SCAN": 0.77, "HSE06": 1.66, "DD-PBE0": 2.14, "HISS": 2.16, "HSE06, relaxed": 1.71}], "agreement": {"margin": 0.05, "all methods": {"on_each_member's_sign": {"agree": 16, "disagree": 0}, "on_each_pair's_order": {"agree": 92, "disagree": 1, "too_close_to_tell": 27}}, "HSE06 against r²SCAN": {"on_each_member's_sign": {"agree": 16, "disagree": 0}, "on_each_pair's_order": {"agree": 96, "disagree": 0, "too_close_to_tell": 24}, "mean_difference": 0.919, "mean_absolute_difference_as_percent_of_the_mean_size": 141.6, "mean_absolute_difference_in_changes_between_members_as_percent_of_their_mean_size": 20.3}, "DD-PBE0 against r²SCAN": {"on_each_member's_sign": {"agree": 16, "disagree": 0}, "on_each_pair's_order": {"agree": 96, "disagree": 0, "too_close_to_tell": 24}, "mean_difference": 1.41, "mean_absolute_difference_as_percent_of_the_mean_size": 216.4, "mean_absolute_difference_in_changes_between_members_as_percent_of_their_mean_size": 24.0}, "HISS against r²SCAN": {"on_each_member's_sign": {"agree": 16, "disagree": 0}, "on_each_pair's_order": {"agree": 93, "disagree": 1, "too_close_to_tell": 26}, "mean_difference": 1.44, "mean_absolute_difference_as_percent_of_the_mean_size": 221.8, "mean_absolute_difference_in_changes_between_members_as_percent_of_their_mean_size": 52.2}, "HSE06, relaxed against r²SCAN": {"on_each_member's_sign": {"agree": 15, "disagree": 0}, "on_each_pair's_order": {"agree": 82, "disagree": 0, "too_close_to_tell": 23}, "mean_difference": 0.951, "mean_absolute_difference_as_percent_of_the_mean_size": 144.6, "mean_absolute_difference_in_changes_between_members_as_percent_of_their_mean_size": 17.9}}}, {"quantity": "the level (+1/0) over the valence edge, in eV", "methods_and_checks": ["Plane-wave PAW DFT in our DFT code, in periodic amorphous cells of about 72 metal atoms that a learned potential quenched and r²SCAN relaxed. r²SCAN found the structures, and the hybrids are single points there. DD-PBE0 has 1/ε∞ of exact exchange, and HISS is a double range-separated hybrid. Each site is an O that was chosen at random, apart from its cell's others. \"HSE06, relaxed\" is no single point, but has each structure converged again in HSE06. At each charge DFT relaxed starting structures about the site. Where a first round of those gave a form of the wanted sort, with an even number of electrons, a learned potential proposed more. The lowest form of that sort was taken, which needn't be the lowest in the cell. Where hops were searched, it then settled, step by step, into any lower minimum that it reaches with its charge kept, either over less than 0.2 eV or, if that minimum is no hop away, by a way no higher than its lowest hop. The film wasn't annealed about it. At −1 it's the ion N³⁻ at the chosen O's site, or within 2.5 Å of it. At 0 that N has one hole, and at +1 it's bonded to a neighbouring O, wherever the two then lie. A lone N with two holes, or one that is bonded to several O, wasn't searched. A single hole counts as trapped if two atoms have at least 0.45 of its spin in r²SCAN, by Hirshfeld's moments. r²SCAN tends to spread a hole, and to distort the film too little about it. It may find none where a hybrid would, and the hybrids' single points may bind one too weakly. That, or a missed form, would make the correlation energy U too low. A formation energy has the Fermi level at the same method's conduction edge, counts N from ½N₂ and O from ½O₂ at rest, and has Kumagai and Oba's correction for a charge's images. A level (q/q′) is the Fermi level at which those charges' lowest forms tie. Unless they say otherwise, levels are counted from the same method's conduction edge in the perfect cell, with its atoms at rest, so a positive one is in the band. The valence edge is that cell's highest filled level, and a level under it means that the holes would rather be in the band. Two charges' forms may lie at different places, and what is calculated from both then includes the energy of that move. A site that has no such form, as one that traps nothing, has no value. At 30 sites of ten such defects in three compositions, r²SCAN's search was repeated with up to twice the starts and other random shakes. Of their 55 forms, 51 kept their energy within 0.05 eV. The other four differed by 0.3 to 0.5 eV (20 to 35% of r²SCAN's mean gap), two each way, so a search can miss a lower form. In cells four times as large, relaxed again in r²SCAN at the lower cutoff and with no new search, 55 formation energies moved by 0.13 eV, and 39 levels by 0.12 (root mean squares; both about 9% of that gap). Those of charged added O, of two holes and of two trapped electrons moved by up to 0.5. At the same structures, 16 r²SCAN levels differed in VASP by 0.04 eV, and 47 formation energies by 0.08 (root mean squares; 3 and 6% of that gap). From each method's conduction edge, 27 two-electron levels of added O, and of N, F or Cl in an O's place, lay on average 0.60 eV higher in r²SCAN than in the RPA with G₀W₀'s edge, and 0.42 higher in HSE06 (20 and 14% of G₀W₀'s gap). DD-PBE0's and HISS's differed from the RPA's by 2 and 4% of it (root mean squares). No energy or level of this defect in an amorphous film was compared with a measurement, so those and their trends with composition are unchecked. In crystals, the enthalpies of making Zn₃N₂, GaN and InN from their metals' oxides and N₂, with O₂ given off, were compared with measured ones, at 298 K and with r²SCAN's harmonic modes. HSE06's were 8% too low (0.39 eV for each N; a root mean square), which misses our bar of 0.2 eV, DD-PBE0's 8%, r²SCAN's 6% and HISS's 3%. HSE06's changes between metals were off by 22% of the measured changes, within our bar of 50%. In crystalline ZnO, the (0/−1) level's depth under the conduction edge was compared with a measured optical threshold. HSE06's was 45% too shallow (0.95 eV), which misses our bar of 0.3 eV, r²SCAN's 72%, DD-PBE0's 30% and HISS's 27%, though a threshold can overstate a level's depth. There HSE06 puts most of the neutral form's hole on N, as is observed. The level's change between oxides is unchecked. HSE06's gap of amorphous InGaZnO₄ is 21% under measured ones, and DD-PBE0's and HISS's are 8 to 9% over."], "members": [{"member": "cell 1, site 106 (In4)", "r²SCAN": 0.48, "HSE06": 1.48, "DD-PBE0": 1.95, "HISS": 1.91, "HSE06, relaxed": 1.52}, {"member": "cell 1, site 74 (In2Zn2)", "r²SCAN": 0.41, "HSE06": 1.51, "DD-PBE0": 1.98, "HISS": 1.95, "HSE06, relaxed": 1.54}, {"member": "cell 2, site 107 (In3Zn)", "r²SCAN": 0.54, "HSE06": 1.74, "DD-PBE0": 2.22, "HISS": 2.26}, {"member": "cell 2, site 152 (InGa2)", "r²SCAN": 0.78, "HSE06": 1.78, "DD-PBE0": 2.23, "HISS": 2.07, "HSE06, relaxed": 1.84}, {"member": "cell 3, site 115 (In3Zn)", "r²SCAN": 0.31, "HSE06": 1.42, "DD-PBE0": 1.9, "HISS": 1.91, "HSE06, relaxed": 1.43}, {"member": "cell 3, site 146 (InGaZn)", "r²SCAN": 1.08, "HSE06": 2.28, "DD-PBE0": 2.77, "HISS": 2.95, "HSE06, relaxed": 2.28}, {"member": "cell 4, site 132 (In2Zn2)", "note": "Its defect led to a lower form of the cell.", "r²SCAN": 0.46, "HSE06": 1.63, "DD-PBE0": 2.12, "HISS": 2.14, "HSE06, relaxed": 1.66}, {"member": "cell 4, site 79 (In2Ga)", "r²SCAN": 0.74, "HSE06": 1.87, "DD-PBE0": 2.34, "HISS": 2.24, "HSE06, relaxed": 1.87}, {"member": "cell 5, site 146 (InGaZn)", "r²SCAN": 0.78, "HSE06": 1.78, "DD-PBE0": 2.24, "HISS": 2.07, "HSE06, relaxed": 1.82}, {"member": "cell 5, site 77 (In2Zn2)", "r²SCAN": -0.15, "HSE06": 0.89, "DD-PBE0": 1.35, "HISS": 1.14, "HSE06, relaxed": 0.93}, {"member": "cell 6, site 131 (In3)", "r²SCAN": 0.84, "HSE06": 1.82, "DD-PBE0": 2.28, "HISS": 2.16, "HSE06, relaxed": 1.84}, {"member": "cell 6, site 99 (In2Ga)", "r²SCAN": -0.18, "HSE06": 0.81, "DD-PBE0": 1.27, "HISS": 1.1, "HSE06, relaxed": 0.85}, {"member": "cell 7, site 160 (Ga2Zn)", "r²SCAN": 0.72, "HSE06": 1.81, "DD-PBE0": 2.28, "HISS": 2.18, "HSE06, relaxed": 1.82}, {"member": "cell 7, site 90 (InGa2)", "r²SCAN": 0.27, "HSE06": 1.33, "DD-PBE0": 1.79, "HISS": 1.63, "HSE06, relaxed": 1.36}, {"member": "cell 8, site 147 (InGa2Zn)", "r²SCAN": 0.58, "HSE06": 1.83, "DD-PBE0": 2.33, "HISS": 2.32, "HSE06, relaxed": 1.84}, {"member": "cell 8, site 152 (In3Zn)", "r²SCAN": 1.02, "HSE06": 2.13, "DD-PBE0": 2.61, "HISS": 2.63, "HSE06, relaxed": 2.17}], "agreement": {"margin": 0.05, "all methods": {"on_each_member's_sign": {"agree": 14, "disagree": 2}, "on_each_pair's_order": {"agree": 88, "disagree": 14, "too_close_to_tell": 18}}, "HSE06 against r²SCAN": {"on_each_member's_sign": {"agree": 14, "disagree": 2}, "on_each_pair's_order": {"agree": 97, "disagree": 0, "too_close_to_tell": 23}, "mean_difference": 1.09, "mean_absolute_difference_as_percent_of_the_mean_size": 186.6, "mean_absolute_difference_in_changes_between_members_as_percent_of_their_mean_size": 24.2}, "DD-PBE0 against r²SCAN": {"on_each_member's_sign": {"agree": 14, "disagree": 2}, "on_each_pair's_order": {"agree": 96, "disagree": 3, "too_close_to_tell": 21}, "mean_difference": 1.56, "mean_absolute_difference_as_percent_of_the_mean_size": 267.5, "mean_absolute_difference_in_changes_between_members_as_percent_of_their_mean_size": 27.7}, "HISS against r²SCAN": {"on_each_member's_sign": {"agree": 14, "disagree": 2}, "on_each_pair's_order": {"agree": 90, "disagree": 14, "too_close_to_tell": 16}, "mean_difference": 1.5, "mean_absolute_difference_as_percent_of_the_mean_size": 256.7, "mean_absolute_difference_in_changes_between_members_as_percent_of_their_mean_size": 53.8}, "HSE06, relaxed against r²SCAN": {"on_each_member's_sign": {"agree": 13, "disagree": 2}, "on_each_pair's_order": {"agree": 85, "disagree": 0, "too_close_to_tell": 20}, "mean_difference": 1.11, "mean_absolute_difference_as_percent_of_the_mean_size": 189.0, "mean_absolute_difference_in_changes_between_members_as_percent_of_their_mean_size": 19.7}}}, {"quantity": "the level (0/−1) over the valence edge, in eV", "methods_and_checks": ["Plane-wave PAW DFT in our DFT code, in periodic amorphous cells of about 72 metal atoms that a learned potential quenched and r²SCAN relaxed. r²SCAN found the structures, and the hybrids are single points there. DD-PBE0 has 1/ε∞ of exact exchange, and HISS is a double range-separated hybrid. Each site is an O that was chosen at random, apart from its cell's others. \"HSE06, relaxed\" is no single point, but has each structure converged again in HSE06. At each charge DFT relaxed starting structures about the site. Where a first round of those gave a form of the wanted sort, with an even number of electrons, a learned potential proposed more. The lowest form of that sort was taken, which needn't be the lowest in the cell. Where hops were searched, it then settled, step by step, into any lower minimum that it reaches with its charge kept, either over less than 0.2 eV or, if that minimum is no hop away, by a way no higher than its lowest hop. The film wasn't annealed about it. At −1 it's the ion N³⁻ at the chosen O's site, or within 2.5 Å of it. At 0 that N has one hole, and at +1 it's bonded to a neighbouring O, wherever the two then lie. A lone N with two holes, or one that is bonded to several O, wasn't searched. A single hole counts as trapped if two atoms have at least 0.45 of its spin in r²SCAN, by Hirshfeld's moments. r²SCAN tends to spread a hole, and to distort the film too little about it. It may find none where a hybrid would, and the hybrids' single points may bind one too weakly. That, or a missed form, would make the correlation energy U too low. A formation energy has the Fermi level at the same method's conduction edge, counts N from ½N₂ and O from ½O₂ at rest, and has Kumagai and Oba's correction for a charge's images. A level (q/q′) is the Fermi level at which those charges' lowest forms tie. Unless they say otherwise, levels are counted from the same method's conduction edge in the perfect cell, with its atoms at rest, so a positive one is in the band. The valence edge is that cell's highest filled level, and a level under it means that the holes would rather be in the band. Two charges' forms may lie at different places, and what is calculated from both then includes the energy of that move. A site that has no such form, as one that traps nothing, has no value. At 30 sites of ten such defects in three compositions, r²SCAN's search was repeated with up to twice the starts and other random shakes. Of their 55 forms, 51 kept their energy within 0.05 eV. The other four differed by 0.3 to 0.5 eV (20 to 35% of r²SCAN's mean gap), two each way, so a search can miss a lower form. In cells four times as large, relaxed again in r²SCAN at the lower cutoff and with no new search, 55 formation energies moved by 0.13 eV, and 39 levels by 0.12 (root mean squares; both about 9% of that gap). Those of charged added O, of two holes and of two trapped electrons moved by up to 0.5. At the same structures, 16 r²SCAN levels differed in VASP by 0.04 eV, and 47 formation energies by 0.08 (root mean squares; 3 and 6% of that gap). From each method's conduction edge, 27 two-electron levels of added O, and of N, F or Cl in an O's place, lay on average 0.60 eV higher in r²SCAN than in the RPA with G₀W₀'s edge, and 0.42 higher in HSE06 (20 and 14% of G₀W₀'s gap). DD-PBE0's and HISS's differed from the RPA's by 2 and 4% of it (root mean squares). No energy or level of this defect in an amorphous film was compared with a measurement, so those and their trends with composition are unchecked. In crystals, the enthalpies of making Zn₃N₂, GaN and InN from their metals' oxides and N₂, with O₂ given off, were compared with measured ones, at 298 K and with r²SCAN's harmonic modes. HSE06's were 8% too low (0.39 eV for each N; a root mean square), which misses our bar of 0.2 eV, DD-PBE0's 8%, r²SCAN's 6% and HISS's 3%. HSE06's changes between metals were off by 22% of the measured changes, within our bar of 50%. In crystalline ZnO, the (0/−1) level's depth under the conduction edge was compared with a measured optical threshold. HSE06's was 45% too shallow (0.95 eV), which misses our bar of 0.3 eV, r²SCAN's 72%, DD-PBE0's 30% and HISS's 27%, though a threshold can overstate a level's depth. There HSE06 puts most of the neutral form's hole on N, as is observed. The level's change between oxides is unchecked. HSE06's gap of amorphous InGaZnO₄ is 21% under measured ones, and DD-PBE0's and HISS's are 8 to 9% over."], "members": [{"member": "cell 1, site 106 (In4)", "r²SCAN": 0.6, "HSE06": 1.36, "DD-PBE0": 1.86, "HISS": 1.98, "HSE06, relaxed": 1.39}, {"member": "cell 1, site 74 (In2Zn2)", "r²SCAN": 0.94, "HSE06": 1.74, "DD-PBE0": 2.24, "HISS": 2.44, "HSE06, relaxed": 1.78}, {"member": "cell 2, site 107 (In3Zn)", "r²SCAN": 0.52, "HSE06": 1.12, "DD-PBE0": 1.59, "HISS": 1.61, "HSE06, relaxed": 1.21}, {"member": "cell 2, site 152 (InGa2)", "r²SCAN": 0.72, "HSE06": 1.52, "DD-PBE0": 2.03, "HISS": 2.25, "HSE06, relaxed": 1.59}, {"member": "cell 3, site 115 (In3Zn)", "r²SCAN": 0.7, "HSE06": 1.46, "DD-PBE0": 1.97, "HISS": 2.13, "HSE06, relaxed": 1.47}, {"member": "cell 3, site 146 (InGaZn)", "r²SCAN": 0.65, "HSE06": 1.47, "DD-PBE0": 2.0, "HISS": 2.3, "HSE06, relaxed": 1.52}, {"member": "cell 4, site 132 (In2Zn2)", "note": "Its defect led to a lower form of the cell.", "r²SCAN": 0.55, "HSE06": 1.1, "DD-PBE0": 1.57, "HISS": 1.55, "HSE06, relaxed": 1.15}, {"member": "cell 4, site 79 (In2Ga)", "r²SCAN": 0.81, "HSE06": 1.65, "DD-PBE0": 2.17, "HISS": 2.37, "HSE06, relaxed": 1.66}, {"member": "cell 5, site 146 (InGaZn)", "r²SCAN": 1.42, "HSE06": 2.29, "DD-PBE0": 2.81, "HISS": 3.11, "HSE06, relaxed": 2.3}, {"member": "cell 5, site 77 (In2Zn2)", "r²SCAN": 0.71, "HSE06": 1.38, "DD-PBE0": 1.86, "HISS": 1.9, "HSE06, relaxed": 1.4}, {"member": "cell 6, site 131 (In3)", "r²SCAN": 0.66, "HSE06": 1.48, "DD-PBE0": 1.99, "HISS": 2.21, "HSE06, relaxed": 1.52}, {"member": "cell 6, site 99 (In2Ga)", "r²SCAN": 0.89, "HSE06": 1.75, "DD-PBE0": 2.27, "HISS": 2.49, "HSE06, relaxed": 1.79}, {"member": "cell 7, site 160 (Ga2Zn)", "r²SCAN": 0.84, "HSE06": 1.58, "DD-PBE0": 2.07, "HISS": 2.14, "HSE06, relaxed": 1.58}, {"member": "cell 7, site 90 (InGa2)", "r²SCAN": 1.35, "HSE06": 2.22, "DD-PBE0": 2.74, "HISS": 2.92, "HSE06, relaxed": 2.2}, {"member": "cell 8, site 147 (InGa2Zn)", "r²SCAN": 0.24, "HSE06": 0.76, "DD-PBE0": 1.22, "HISS": 1.13, "HSE06, relaxed": 0.89}, {"member": "cell 8, site 152 (In3Zn)", "r²SCAN": 0.53, "HSE06": 1.19, "DD-PBE0": 1.67, "HISS": 1.69, "HSE06, relaxed": 1.24}], "agreement": {"margin": 0.05, "all methods": {"on_each_member's_sign": {"agree": 16, "disagree": 0}, "on_each_pair's_order": {"agree": 97, "disagree": 5, "too_close_to_tell": 18}}, "HSE06 against r²SCAN": {"on_each_member's_sign": {"agree": 16, "disagree": 0}, "on_each_pair's_order": {"agree": 101, "disagree": 1, "too_close_to_tell": 18}, "mean_difference": 0.746, "mean_absolute_difference_as_percent_of_the_mean_size": 98.4, "mean_absolute_difference_in_changes_between_members_as_percent_of_their_mean_size": 40.0}, "DD-PBE0 against r²SCAN": {"on_each_member's_sign": {"agree": 16, "disagree": 0}, "on_each_pair's_order": {"agree": 100, "disagree": 1, "too_close_to_tell": 19}, "mean_difference": 1.25, "mean_absolute_difference_as_percent_of_the_mean_size": 164.3, "mean_absolute_difference_in_changes_between_members_as_percent_of_their_mean_size": 47.6}, "HISS against r²SCAN": {"on_each_member's_sign": {"agree": 16, "disagree": 0}, "on_each_pair's_order": {"agree": 97, "disagree": 5, "too_close_to_tell": 18}, "mean_difference": 1.38, "mean_absolute_difference_as_percent_of_the_mean_size": 182.1, "mean_absolute_difference_in_changes_between_members_as_percent_of_their_mean_size": 88.1}, "HSE06, relaxed against r²SCAN": {"on_each_member's_sign": {"agree": 16, "disagree": 0}, "on_each_pair's_order": {"agree": 102, "disagree": 1, "too_close_to_tell": 17}, "mean_difference": 0.785, "mean_absolute_difference_as_percent_of_the_mean_size": 103.5, "mean_absolute_difference_in_changes_between_members_as_percent_of_their_mean_size": 33.5}}}, {"quantity": "the correlation energy U, which is the second electron's level less the first's, in eV", "methods_and_checks": ["Plane-wave PAW DFT in our DFT code, in periodic amorphous cells of about 72 metal atoms that a learned potential quenched and r²SCAN relaxed. r²SCAN found the structures, and the hybrids are single points there. DD-PBE0 has 1/ε∞ of exact exchange, and HISS is a double range-separated hybrid. Each site is an O that was chosen at random, apart from its cell's others. \"HSE06, relaxed\" is no single point, but has each structure converged again in HSE06. At each charge DFT relaxed starting structures about the site. Where a first round of those gave a form of the wanted sort, with an even number of electrons, a learned potential proposed more. The lowest form of that sort was taken, which needn't be the lowest in the cell. Where hops were searched, it then settled, step by step, into any lower minimum that it reaches with its charge kept, either over less than 0.2 eV or, if that minimum is no hop away, by a way no higher than its lowest hop. The film wasn't annealed about it. At −1 it's the ion N³⁻ at the chosen O's site, or within 2.5 Å of it. At 0 that N has one hole, and at +1 it's bonded to a neighbouring O, wherever the two then lie. A lone N with two holes, or one that is bonded to several O, wasn't searched. A single hole counts as trapped if two atoms have at least 0.45 of its spin in r²SCAN, by Hirshfeld's moments. r²SCAN tends to spread a hole, and to distort the film too little about it. It may find none where a hybrid would, and the hybrids' single points may bind one too weakly. That, or a missed form, would make the correlation energy U too low. A formation energy has the Fermi level at the same method's conduction edge, counts N from ½N₂ and O from ½O₂ at rest, and has Kumagai and Oba's correction for a charge's images. A level (q/q′) is the Fermi level at which those charges' lowest forms tie. Unless they say otherwise, levels are counted from the same method's conduction edge in the perfect cell, with its atoms at rest, so a positive one is in the band. The valence edge is that cell's highest filled level, and a level under it means that the holes would rather be in the band. Two charges' forms may lie at different places, and what is calculated from both then includes the energy of that move. A site that has no such form, as one that traps nothing, has no value. At 30 sites of ten such defects in three compositions, r²SCAN's search was repeated with up to twice the starts and other random shakes. Of their 55 forms, 51 kept their energy within 0.05 eV. The other four differed by 0.3 to 0.5 eV (20 to 35% of r²SCAN's mean gap), two each way, so a search can miss a lower form. In cells four times as large, relaxed again in r²SCAN at the lower cutoff and with no new search, 55 formation energies moved by 0.13 eV, and 39 levels by 0.12 (root mean squares; both about 9% of that gap). Those of charged added O, of two holes and of two trapped electrons moved by up to 0.5. At the same structures, 16 r²SCAN levels differed in VASP by 0.04 eV, and 47 formation energies by 0.08 (root mean squares; 3 and 6% of that gap). From each method's conduction edge, 27 two-electron levels of added O, and of N, F or Cl in an O's place, lay on average 0.60 eV higher in r²SCAN than in the RPA with G₀W₀'s edge, and 0.42 higher in HSE06 (20 and 14% of G₀W₀'s gap). DD-PBE0's and HISS's differed from the RPA's by 2 and 4% of it (root mean squares). No energy or level of this defect in an amorphous film was compared with a measurement, so those and their trends with composition are unchecked. In crystals, the enthalpies of making Zn₃N₂, GaN and InN from their metals' oxides and N₂, with O₂ given off, were compared with measured ones, at 298 K and with r²SCAN's harmonic modes. HSE06's were 8% too low (0.39 eV for each N; a root mean square), which misses our bar of 0.2 eV, DD-PBE0's 8%, r²SCAN's 6% and HISS's 3%. HSE06's changes between metals were off by 22% of the measured changes, within our bar of 50%. In crystalline ZnO, the (0/−1) level's depth under the conduction edge was compared with a measured optical threshold. HSE06's was 45% too shallow (0.95 eV), which misses our bar of 0.3 eV, r²SCAN's 72%, DD-PBE0's 30% and HISS's 27%, though a threshold can overstate a level's depth. There HSE06 puts most of the neutral form's hole on N, as is observed. The level's change between oxides is unchecked. HSE06's gap of amorphous InGaZnO₄ is 21% under measured ones, and DD-PBE0's and HISS's are 8 to 9% over."], "members": [{"member": "cell 1, site 106 (In4)", "r²SCAN": 0.12, "HSE06": -0.12, "DD-PBE0": -0.09, "HISS": 0.07, "HSE06, relaxed": -0.13}, {"member": "cell 1, site 74 (In2Zn2)", "r²SCAN": 0.53, "HSE06": 0.23, "DD-PBE0": 0.26, "HISS": 0.49, "HSE06, relaxed": 0.23}, {"member": "cell 2, site 107 (In3Zn)", "r²SCAN": -0.02, "HSE06": -0.62, "DD-PBE0": -0.63, "HISS": -0.65}, {"member": "cell 2, site 152 (InGa2)", "note": "Its charges' forms lie up to 2.1 Å apart.", "r²SCAN": -0.07, "HSE06": -0.26, "DD-PBE0": -0.2, "HISS": 0.18, "HSE06, relaxed": -0.25}, {"member": "cell 3, site 115 (In3Zn)", "r²SCAN": 0.38, "HSE06": 0.04, "DD-PBE0": 0.07, "HISS": 0.23, "HSE06, relaxed": 0.04}, {"member": "cell 3, site 146 (InGaZn)", "r²SCAN": -0.43, "HSE06": -0.8, "DD-PBE0": -0.78, "HISS": -0.66, "HSE06, relaxed": -0.76}, {"member": "cell 4, site 132 (In2Zn2)", "note": "Its defect led to a lower form of the cell.", "r²SCAN": 0.09, "HSE06": -0.53, "DD-PBE0": -0.56, "HISS": -0.59, "HSE06, relaxed": -0.51}, {"member": "cell 4, site 79 (In2Ga)", "r²SCAN": 0.07, "HSE06": -0.22, "DD-PBE0": -0.17, "HISS": 0.13, "HSE06, relaxed": -0.21}, {"member": "cell 5, site 146 (InGaZn)", "r²SCAN": 0.65, "HSE06": 0.51, "DD-PBE0": 0.58, "HISS": 1.04, "HSE06, relaxed": 0.49}, {"member": "cell 5, site 77 (In2Zn2)", "r²SCAN": 0.85, "HSE06": 0.48, "DD-PBE0": 0.51, "HISS": 0.76, "HSE06, relaxed": 0.47}, {"member": "cell 6, site 131 (In3)", "note": "Its charges' forms lie up to 2.2 Å apart.", "r²SCAN": -0.18, "HSE06": -0.34, "DD-PBE0": -0.29, "HISS": 0.05, "HSE06, relaxed": -0.32}, {"member": "cell 6, site 99 (In2Ga)", "r²SCAN": 1.07, "HSE06": 0.94, "DD-PBE0": 1.0, "HISS": 1.39, "HSE06, relaxed": 0.94}, {"member": "cell 7, site 160 (Ga2Zn)", "r²SCAN": 0.12, "HSE06": -0.23, "DD-PBE0": -0.21, "HISS": -0.04, "HSE06, relaxed": -0.24}, {"member": "cell 7, site 90 (InGa2)", "r²SCAN": 1.08, "HSE06": 0.9, "DD-PBE0": 0.95, "HISS": 1.29, "HSE06, relaxed": 0.84}, {"member": "cell 8, site 147 (InGa2Zn)", "r²SCAN": -0.34, "HSE06": -1.06, "DD-PBE0": -1.1, "HISS": -1.19, "HSE06, relaxed": -0.95}, {"member": "cell 8, site 152 (In3Zn)", "r²SCAN": -0.49, "HSE06": -0.94, "DD-PBE0": -0.94, "HISS": -0.94, "HSE06, relaxed": -0.93}], "agreement": {"margin": 0.05, "all methods": {"on_each_member's_sign": {"agree": 8, "disagree": 5, "too_close_to_tell": 3}, "on_each_pair's_order": {"agree": 99, "disagree": 10, "too_close_to_tell": 11}}, "HSE06 against r²SCAN": {"on_each_member's_sign": {"agree": 10, "disagree": 4, "too_close_to_tell": 2}, "on_each_pair's_order": {"agree": 104, "disagree": 5, "too_close_to_tell": 11}, "mean_difference": -0.341, "mean_absolute_difference_as_percent_of_the_mean_size": 84.0, "mean_absolute_difference_in_changes_between_members_as_percent_of_their_mean_size": 35.0}, "DD-PBE0 against r²SCAN": {"on_each_member's_sign": {"agree": 11, "disagree": 4, "too_close_to_tell": 1}, "on_each_pair's_order": {"agree": 104, "disagree": 6, "too_close_to_tell": 10}, "mean_difference": -0.314, "mean_absolute_difference_as_percent_of_the_mean_size": 77.5, "mean_absolute_difference_in_changes_between_members_as_percent_of_their_mean_size": 41.1}, "HISS against r²SCAN": {"on_each_member's_sign": {"agree": 11, "disagree": 2, "too_close_to_tell": 3}, "on_each_pair's_order": {"agree": 99, "disagree": 9, "too_close_to_tell": 12}, "mean_difference": -0.117, "mean_absolute_difference_as_percent_of_the_mean_size": 73.8, "mean_absolute_difference_in_changes_between_members_as_percent_of_their_mean_size": 74.2}, "HSE06, relaxed against r²SCAN": {"on_each_member's_sign": {"agree": 10, "disagree": 4, "too_close_to_tell": 1}, "on_each_pair's_order": {"agree": 91, "disagree": 3, "too_close_to_tell": 11}, "mean_difference": -0.316, "mean_absolute_difference_as_percent_of_the_mean_size": 73.3, "mean_absolute_difference_in_changes_between_members_as_percent_of_their_mean_size": 28.1}}}, {"quantity": "the formation energy at charge +1, in eV", "methods_and_checks": ["Plane-wave PAW DFT in our DFT code, in periodic amorphous cells of about 72 metal atoms that a learned potential quenched and r²SCAN relaxed. r²SCAN found the structures, and the hybrids are single points there. DD-PBE0 has 1/ε∞ of exact exchange, and HISS is a double range-separated hybrid. Each site is an O that was chosen at random, apart from its cell's others. \"HSE06, relaxed\" is no single point, but has each structure converged again in HSE06. At each charge DFT relaxed starting structures about the site. Where a first round of those gave a form of the wanted sort, with an even number of electrons, a learned potential proposed more. The lowest form of that sort was taken, which needn't be the lowest in the cell. Where hops were searched, it then settled, step by step, into any lower minimum that it reaches with its charge kept, either over less than 0.2 eV or, if that minimum is no hop away, by a way no higher than its lowest hop. The film wasn't annealed about it. At −1 it's the ion N³⁻ at the chosen O's site, or within 2.5 Å of it. At 0 that N has one hole, and at +1 it's bonded to a neighbouring O, wherever the two then lie. A lone N with two holes, or one that is bonded to several O, wasn't searched. A single hole counts as trapped if two atoms have at least 0.45 of its spin in r²SCAN, by Hirshfeld's moments. r²SCAN tends to spread a hole, and to distort the film too little about it. It may find none where a hybrid would, and the hybrids' single points may bind one too weakly. That, or a missed form, would make the correlation energy U too low. A formation energy has the Fermi level at the same method's conduction edge, counts N from ½N₂ and O from ½O₂ at rest, and has Kumagai and Oba's correction for a charge's images. A level (q/q′) is the Fermi level at which those charges' lowest forms tie. Unless they say otherwise, levels are counted from the same method's conduction edge in the perfect cell, with its atoms at rest, so a positive one is in the band. The valence edge is that cell's highest filled level, and a level under it means that the holes would rather be in the band. Two charges' forms may lie at different places, and what is calculated from both then includes the energy of that move. A site that has no such form, as one that traps nothing, has no value. At 30 sites of ten such defects in three compositions, r²SCAN's search was repeated with up to twice the starts and other random shakes. Of their 55 forms, 51 kept their energy within 0.05 eV. The other four differed by 0.3 to 0.5 eV (20 to 35% of r²SCAN's mean gap), two each way, so a search can miss a lower form. In cells four times as large, relaxed again in r²SCAN at the lower cutoff and with no new search, 55 formation energies moved by 0.13 eV, and 39 levels by 0.12 (root mean squares; both about 9% of that gap). Those of charged added O, of two holes and of two trapped electrons moved by up to 0.5. At the same structures, 16 r²SCAN levels differed in VASP by 0.04 eV, and 47 formation energies by 0.08 (root mean squares; 3 and 6% of that gap). From each method's conduction edge, 27 two-electron levels of added O, and of N, F or Cl in an O's place, lay on average 0.60 eV higher in r²SCAN than in the RPA with G₀W₀'s edge, and 0.42 higher in HSE06 (20 and 14% of G₀W₀'s gap). DD-PBE0's and HISS's differed from the RPA's by 2 and 4% of it (root mean squares). No energy or level of this defect in an amorphous film was compared with a measurement, so those and their trends with composition are unchecked. In crystals, the enthalpies of making Zn₃N₂, GaN and InN from their metals' oxides and N₂, with O₂ given off, were compared with measured ones, at 298 K and with r²SCAN's harmonic modes. HSE06's were 8% too low (0.39 eV for each N; a root mean square), which misses our bar of 0.2 eV, DD-PBE0's 8%, r²SCAN's 6% and HISS's 3%. HSE06's changes between metals were off by 22% of the measured changes, within our bar of 50%. In crystalline ZnO, the (0/−1) level's depth under the conduction edge was compared with a measured optical threshold. HSE06's was 45% too shallow (0.95 eV), which misses our bar of 0.3 eV, r²SCAN's 72%, DD-PBE0's 30% and HISS's 27%, though a threshold can overstate a level's depth. There HSE06 puts most of the neutral form's hole on N, as is observed. The level's change between oxides is unchecked. HSE06's gap of amorphous InGaZnO₄ is 21% under measured ones, and DD-PBE0's and HISS's are 8 to 9% over."], "members": [{"member": "cell 1, site 106 (In4)", "r²SCAN": 5.51, "HSE06": 5.66, "DD-PBE0": 6.05, "HISS": 6.28, "HSE06, relaxed": 5.69}, {"member": "cell 1, site 74 (In2Zn2)", "r²SCAN": 5.62, "HSE06": 5.72, "DD-PBE0": 6.11, "HISS": 6.31, "HSE06, relaxed": 5.74}, {"member": "cell 2, site 107 (In3Zn)", "r²SCAN": 5.66, "HSE06": 5.69, "DD-PBE0": 6.09, "HISS": 6.28}, {"member": "cell 2, site 152 (InGa2)", "r²SCAN": 5.13, "HSE06": 5.25, "DD-PBE0": 5.65, "HISS": 5.94, "HSE06, relaxed": 5.31}, {"member": "cell 3, site 115 (In3Zn)", "r²SCAN": 5.89, "HSE06": 5.95, "DD-PBE0": 6.34, "HISS": 6.58, "HSE06, relaxed": 6.03}, {"member": "cell 3, site 146 (InGaZn)", "r²SCAN": 4.72, "HSE06": 4.71, "DD-PBE0": 5.07, "HISS": 5.07, "HSE06, relaxed": 4.78}, {"member": "cell 4, site 132 (In2Zn2)", "note": "Its defect led to a lower form of the cell.", "r²SCAN": 5.29, "HSE06": 5.41, "DD-PBE0": 5.81, "HISS": 6.07, "HSE06, relaxed": 5.43}, {"member": "cell 4, site 79 (In2Ga)", "r²SCAN": 4.96, "HSE06": 4.97, "DD-PBE0": 5.36, "HISS": 5.56, "HSE06, relaxed": 5.01}, {"member": "cell 5, site 146 (InGaZn)", "r²SCAN": 5.09, "HSE06": 5.24, "DD-PBE0": 5.64, "HISS": 5.89, "HSE06, relaxed": 5.24}, {"member": "cell 5, site 77 (In2Zn2)", "r²SCAN": 6.17, "HSE06": 6.38, "DD-PBE0": 6.81, "HISS": 7.21, "HSE06, relaxed": 6.38}, {"member": "cell 6, site 131 (In3)", "r²SCAN": 5.05, "HSE06": 5.13, "DD-PBE0": 5.53, "HISS": 5.75, "HSE06, relaxed": 5.18}, {"member": "cell 6, site 99 (In2Ga)", "r²SCAN": 5.73, "HSE06": 5.88, "DD-PBE0": 6.28, "HISS": 6.59, "HSE06, relaxed": 5.91}, {"member": "cell 7, site 160 (Ga2Zn)", "r²SCAN": 5.25, "HSE06": 5.44, "DD-PBE0": 5.85, "HISS": 6.17, "HSE06, relaxed": 5.46}, {"member": "cell 7, site 90 (InGa2)", "r²SCAN": 5.4, "HSE06": 5.51, "DD-PBE0": 5.91, "HISS": 6.18, "HSE06, relaxed": 5.52}, {"member": "cell 8, site 147 (InGa2Zn)", "r²SCAN": 5.43, "HSE06": 5.51, "DD-PBE0": 5.9, "HISS": 6.12, "HSE06, relaxed": 5.49}, {"member": "cell 8, site 152 (In3Zn)", "r²SCAN": 5.08, "HSE06": 5.21, "DD-PBE0": 5.62, "HISS": 5.91, "HSE06, relaxed": 5.24}], "agreement": {"margin": 0.05, "all methods": {"on_each_member's_sign": {"agree": 16, "disagree": 0}, "on_each_pair's_order": {"agree": 106, "disagree": 0, "too_close_to_tell": 14}}, "HSE06 against r²SCAN": {"on_each_member's_sign": {"agree": 16, "disagree": 0}, "on_each_pair's_order": {"agree": 111, "disagree": 0, "too_close_to_tell": 9}, "mean_difference": 0.105, "mean_absolute_difference_as_percent_of_the_mean_size": 2.0, "mean_absolute_difference_in_changes_between_members_as_percent_of_their_mean_size": 16.3}, "DD-PBE0 against r²SCAN": {"on_each_member's_sign": {"agree": 16, "disagree": 0}, "on_each_pair's_order": {"agree": 110, "disagree": 0, "too_close_to_tell": 10}, "mean_difference": 0.503, "mean_absolute_difference_as_percent_of_the_mean_size": 9.4, "mean_absolute_difference_in_changes_between_members_as_percent_of_their_mean_size": 19.1}, "HISS against r²SCAN": {"on_each_member's_sign": {"agree": 16, "disagree": 0}, "on_each_pair's_order": {"agree": 106, "disagree": 0, "too_close_to_tell": 14}, "mean_difference": 0.746, "mean_absolute_difference_as_percent_of_the_mean_size": 13.9, "mean_absolute_difference_in_changes_between_members_as_percent_of_their_mean_size": 38.0}, "HSE06, relaxed against r²SCAN": {"on_each_member's_sign": {"agree": 15, "disagree": 0}, "on_each_pair's_order": {"agree": 96, "disagree": 0, "too_close_to_tell": 9}, "mean_difference": 0.139, "mean_absolute_difference_as_percent_of_the_mean_size": 2.6, "mean_absolute_difference_in_changes_between_members_as_percent_of_their_mean_size": 13.3}}}, {"quantity": "the formation energy at charge 0, in eV", "methods_and_checks": ["Plane-wave PAW DFT in our DFT code, in periodic amorphous cells of about 72 metal atoms that a learned potential quenched and r²SCAN relaxed. r²SCAN found the structures, and the hybrids are single points there. DD-PBE0 has 1/ε∞ of exact exchange, and HISS is a double range-separated hybrid. Each site is an O that was chosen at random, apart from its cell's others. \"HSE06, relaxed\" is no single point, but has each structure converged again in HSE06. At each charge DFT relaxed starting structures about the site. Where a first round of those gave a form of the wanted sort, with an even number of electrons, a learned potential proposed more. The lowest form of that sort was taken, which needn't be the lowest in the cell. Where hops were searched, it then settled, step by step, into any lower minimum that it reaches with its charge kept, either over less than 0.2 eV or, if that minimum is no hop away, by a way no higher than its lowest hop. The film wasn't annealed about it. At −1 it's the ion N³⁻ at the chosen O's site, or within 2.5 Å of it. At 0 that N has one hole, and at +1 it's bonded to a neighbouring O, wherever the two then lie. A lone N with two holes, or one that is bonded to several O, wasn't searched. A single hole counts as trapped if two atoms have at least 0.45 of its spin in r²SCAN, by Hirshfeld's moments. r²SCAN tends to spread a hole, and to distort the film too little about it. It may find none where a hybrid would, and the hybrids' single points may bind one too weakly. That, or a missed form, would make the correlation energy U too low. A formation energy has the Fermi level at the same method's conduction edge, counts N from ½N₂ and O from ½O₂ at rest, and has Kumagai and Oba's correction for a charge's images. A level (q/q′) is the Fermi level at which those charges' lowest forms tie. Unless they say otherwise, levels are counted from the same method's conduction edge in the perfect cell, with its atoms at rest, so a positive one is in the band. The valence edge is that cell's highest filled level, and a level under it means that the holes would rather be in the band. Two charges' forms may lie at different places, and what is calculated from both then includes the energy of that move. A site that has no such form, as one that traps nothing, has no value. At 30 sites of ten such defects in three compositions, r²SCAN's search was repeated with up to twice the starts and other random shakes. Of their 55 forms, 51 kept their energy within 0.05 eV. The other four differed by 0.3 to 0.5 eV (20 to 35% of r²SCAN's mean gap), two each way, so a search can miss a lower form. In cells four times as large, relaxed again in r²SCAN at the lower cutoff and with no new search, 55 formation energies moved by 0.13 eV, and 39 levels by 0.12 (root mean squares; both about 9% of that gap). Those of charged added O, of two holes and of two trapped electrons moved by up to 0.5. At the same structures, 16 r²SCAN levels differed in VASP by 0.04 eV, and 47 formation energies by 0.08 (root mean squares; 3 and 6% of that gap). From each method's conduction edge, 27 two-electron levels of added O, and of N, F or Cl in an O's place, lay on average 0.60 eV higher in r²SCAN than in the RPA with G₀W₀'s edge, and 0.42 higher in HSE06 (20 and 14% of G₀W₀'s gap). DD-PBE0's and HISS's differed from the RPA's by 2 and 4% of it (root mean squares). No energy or level of this defect in an amorphous film was compared with a measurement, so those and their trends with composition are unchecked. In crystals, the enthalpies of making Zn₃N₂, GaN and InN from their metals' oxides and N₂, with O₂ given off, were compared with measured ones, at 298 K and with r²SCAN's harmonic modes. HSE06's were 8% too low (0.39 eV for each N; a root mean square), which misses our bar of 0.2 eV, DD-PBE0's 8%, r²SCAN's 6% and HISS's 3%. HSE06's changes between metals were off by 22% of the measured changes, within our bar of 50%. In crystalline ZnO, the (0/−1) level's depth under the conduction edge was compared with a measured optical threshold. HSE06's was 45% too shallow (0.95 eV), which misses our bar of 0.3 eV, r²SCAN's 72%, DD-PBE0's 30% and HISS's 27%, though a threshold can overstate a level's depth. There HSE06 puts most of the neutral form's hole on N, as is observed. The level's change between oxides is unchecked. HSE06's gap of amorphous InGaZnO₄ is 21% under measured ones, and DD-PBE0's and HISS's are 8 to 9% over."], "members": [{"member": "cell 1, site 106 (In4)", "note": "Its own metals are In3.", "r²SCAN": 4.6, "HSE06": 4.68, "DD-PBE0": 4.69, "HISS": 4.81, "HSE06, relaxed": 4.7}, {"member": "cell 1, site 74 (In2Zn2)", "r²SCAN": 4.65, "HSE06": 4.77, "DD-PBE0": 4.78, "HISS": 4.88, "HSE06, relaxed": 4.76}, {"member": "cell 2, site 107 (In3Zn)", "r²SCAN": 4.95, "HSE06": 5.12, "DD-PBE0": 5.15, "HISS": 5.31, "HSE06, relaxed": 5.09}, {"member": "cell 2, site 152 (InGa2)", "r²SCAN": 4.67, "HSE06": 4.73, "DD-PBE0": 4.73, "HISS": 4.78, "HSE06, relaxed": 4.73}, {"member": "cell 3, site 115 (In3Zn)", "r²SCAN": 4.88, "HSE06": 4.98, "DD-PBE0": 4.99, "HISS": 5.13, "HSE06, relaxed": 5.01}, {"member": "cell 3, site 146 (InGaZn)", "r²SCAN": 4.48, "HSE06": 4.59, "DD-PBE0": 4.6, "HISS": 4.67, "HSE06, relaxed": 4.6}, {"member": "cell 4, site 132 (In2Zn2)", "note": "Its defect led to a lower form of the cell.", "r²SCAN": 4.56, "HSE06": 4.83, "DD-PBE0": 4.86, "HISS": 5.05, "HSE06, relaxed": 4.8}, {"member": "cell 4, site 79 (In2Ga)", "r²SCAN": 4.46, "HSE06": 4.5, "DD-PBE0": 4.5, "HISS": 4.54, "HSE06, relaxed": 4.5}, {"member": "cell 5, site 146 (InGaZn)", "r²SCAN": 4.61, "HSE06": 4.67, "DD-PBE0": 4.67, "HISS": 4.71, "HSE06, relaxed": 4.67}, {"member": "cell 5, site 77 (In2Zn2)", "r²SCAN": 4.76, "HSE06": 4.93, "DD-PBE0": 4.96, "HISS": 5.1, "HSE06, relaxed": 4.92}, {"member": "cell 6, site 131 (In3)", "r²SCAN": 4.84, "HSE06": 4.83, "DD-PBE0": 4.83, "HISS": 4.86, "HSE06, relaxed": 4.82}, {"member": "cell 6, site 99 (In2Ga)", "r²SCAN": 4.51, "HSE06": 4.57, "DD-PBE0": 4.57, "HISS": 4.64, "HSE06, relaxed": 4.57}, {"member": "cell 7, site 160 (Ga2Zn)", "note": "Its own metals are Ga3Zn.", "r²SCAN": 4.62, "HSE06": 4.78, "DD-PBE0": 4.81, "HISS": 4.96, "HSE06, relaxed": 4.78}, {"member": "cell 7, site 90 (InGa2)", "r²SCAN": 4.32, "HSE06": 4.37, "DD-PBE0": 4.37, "HISS": 4.42, "HSE06, relaxed": 4.37}, {"member": "cell 8, site 147 (InGa2Zn)", "r²SCAN": 4.84, "HSE06": 5.08, "DD-PBE0": 5.12, "HISS": 5.27, "HSE06, relaxed": 5.0}, {"member": "cell 8, site 152 (In3Zn)", "r²SCAN": 4.92, "HSE06": 5.09, "DD-PBE0": 5.13, "HISS": 5.38, "HSE06, relaxed": 5.08}], "agreement": {"margin": 0.05, "all methods": {"on_each_member's_sign": {"agree": 16, "disagree": 0}, "on_each_pair's_order": {"agree": 87, "disagree": 6, "too_close_to_tell": 27}}, "HSE06 against r²SCAN": {"on_each_member's_sign": {"agree": 16, "disagree": 0}, "on_each_pair's_order": {"agree": 91, "disagree": 3, "too_close_to_tell": 26}, "mean_difference": 0.116, "mean_absolute_difference_as_percent_of_the_mean_size": 2.5, "mean_absolute_difference_in_changes_between_members_as_percent_of_their_mean_size": 40.8}, "DD-PBE0 against r²SCAN": {"on_each_member's_sign": {"agree": 16, "disagree": 0}, "on_each_pair's_order": {"agree": 90, "disagree": 3, "too_close_to_tell": 27}, "mean_difference": 0.131, "mean_absolute_difference_as_percent_of_the_mean_size": 2.8, "mean_absolute_difference_in_changes_between_members_as_percent_of_their_mean_size": 48.7}, "HISS against r²SCAN": {"on_each_member's_sign": {"agree": 16, "disagree": 0}, "on_each_pair's_order": {"agree": 88, "disagree": 6, "too_close_to_tell": 26}, "mean_difference": 0.24, "mean_absolute_difference_as_percent_of_the_mean_size": 5.1, "mean_absolute_difference_in_changes_between_members_as_percent_of_their_mean_size": 80.8}, "HSE06, relaxed against r²SCAN": {"on_each_member's_sign": {"agree": 16, "disagree": 0}, "on_each_pair's_order": {"agree": 94, "disagree": 2, "too_close_to_tell": 24}, "mean_difference": 0.108, "mean_absolute_difference_as_percent_of_the_mean_size": 2.4, "mean_absolute_difference_in_changes_between_members_as_percent_of_their_mean_size": 34.0}}}, {"quantity": "the formation energy at charge −1, in eV", "methods_and_checks": ["Plane-wave PAW DFT in our DFT code, in periodic amorphous cells of about 72 metal atoms that a learned potential quenched and r²SCAN relaxed. r²SCAN found the structures, and the hybrids are single points there. DD-PBE0 has 1/ε∞ of exact exchange, and HISS is a double range-separated hybrid. Each site is an O that was chosen at random, apart from its cell's others. \"HSE06, relaxed\" is no single point, but has each structure converged again in HSE06. At each charge DFT relaxed starting structures about the site. Where a first round of those gave a form of the wanted sort, with an even number of electrons, a learned potential proposed more. The lowest form of that sort was taken, which needn't be the lowest in the cell. Where hops were searched, it then settled, step by step, into any lower minimum that it reaches with its charge kept, either over less than 0.2 eV or, if that minimum is no hop away, by a way no higher than its lowest hop. The film wasn't annealed about it. At −1 it's the ion N³⁻ at the chosen O's site, or within 2.5 Å of it. At 0 that N has one hole, and at +1 it's bonded to a neighbouring O, wherever the two then lie. A lone N with two holes, or one that is bonded to several O, wasn't searched. A single hole counts as trapped if two atoms have at least 0.45 of its spin in r²SCAN, by Hirshfeld's moments. r²SCAN tends to spread a hole, and to distort the film too little about it. It may find none where a hybrid would, and the hybrids' single points may bind one too weakly. That, or a missed form, would make the correlation energy U too low. A formation energy has the Fermi level at the same method's conduction edge, counts N from ½N₂ and O from ½O₂ at rest, and has Kumagai and Oba's correction for a charge's images. A level (q/q′) is the Fermi level at which those charges' lowest forms tie. Unless they say otherwise, levels are counted from the same method's conduction edge in the perfect cell, with its atoms at rest, so a positive one is in the band. The valence edge is that cell's highest filled level, and a level under it means that the holes would rather be in the band. Two charges' forms may lie at different places, and what is calculated from both then includes the energy of that move. A site that has no such form, as one that traps nothing, has no value. At 30 sites of ten such defects in three compositions, r²SCAN's search was repeated with up to twice the starts and other random shakes. Of their 55 forms, 51 kept their energy within 0.05 eV. The other four differed by 0.3 to 0.5 eV (20 to 35% of r²SCAN's mean gap), two each way, so a search can miss a lower form. In cells four times as large, relaxed again in r²SCAN at the lower cutoff and with no new search, 55 formation energies moved by 0.13 eV, and 39 levels by 0.12 (root mean squares; both about 9% of that gap). Those of charged added O, of two holes and of two trapped electrons moved by up to 0.5. At the same structures, 16 r²SCAN levels differed in VASP by 0.04 eV, and 47 formation energies by 0.08 (root mean squares; 3 and 6% of that gap). From each method's conduction edge, 27 two-electron levels of added O, and of N, F or Cl in an O's place, lay on average 0.60 eV higher in r²SCAN than in the RPA with G₀W₀'s edge, and 0.42 higher in HSE06 (20 and 14% of G₀W₀'s gap). DD-PBE0's and HISS's differed from the RPA's by 2 and 4% of it (root mean squares). No energy or level of this defect in an amorphous film was compared with a measurement, so those and their trends with composition are unchecked. In crystals, the enthalpies of making Zn₃N₂, GaN and InN from their metals' oxides and N₂, with O₂ given off, were compared with measured ones, at 298 K and with r²SCAN's harmonic modes. HSE06's were 8% too low (0.39 eV for each N; a root mean square), which misses our bar of 0.2 eV, DD-PBE0's 8%, r²SCAN's 6% and HISS's 3%. HSE06's changes between metals were off by 22% of the measured changes, within our bar of 50%. In crystalline ZnO, the (0/−1) level's depth under the conduction edge was compared with a measured optical threshold. HSE06's was 45% too shallow (0.95 eV), which misses our bar of 0.3 eV, r²SCAN's 72%, DD-PBE0's 30% and HISS's 27%, though a threshold can overstate a level's depth. There HSE06 puts most of the neutral form's hole on N, as is observed. The level's change between oxides is unchecked. HSE06's gap of amorphous InGaZnO₄ is 21% under measured ones, and DD-PBE0's and HISS's are 8 to 9% over."], "members": [{"member": "cell 1, site 106 (In4)", "r²SCAN": 3.81, "HSE06": 3.59, "DD-PBE0": 3.24, "HISS": 3.41, "HSE06, relaxed": 3.56}, {"member": "cell 1, site 74 (In2Zn2)", "r²SCAN": 4.2, "HSE06": 4.05, "DD-PBE0": 3.72, "HISS": 3.95, "HSE06, relaxed": 4.02}, {"member": "cell 2, site 107 (In3Zn)", "r²SCAN": 4.22, "HSE06": 3.94, "DD-PBE0": 3.59, "HISS": 3.7, "HSE06, relaxed": 3.87}, {"member": "cell 2, site 152 (InGa2)", "note": "Its own metals are In2Ga2.", "r²SCAN": 4.14, "HSE06": 3.94, "DD-PBE0": 3.6, "HISS": 3.8, "HSE06, relaxed": 3.89}, {"member": "cell 3, site 115 (In3Zn)", "r²SCAN": 4.26, "HSE06": 4.05, "DD-PBE0": 3.71, "HISS": 3.91, "HSE06, relaxed": 4.02}, {"member": "cell 3, site 146 (InGaZn)", "note": "Its own metals are InGa2Zn.", "r²SCAN": 3.81, "HSE06": 3.68, "DD-PBE0": 3.35, "HISS": 3.61, "HSE06, relaxed": 3.66}, {"member": "cell 4, site 132 (In2Zn2)", "note": "Its defect led to a lower form of the cell.", "r²SCAN": 3.93, "HSE06": 3.71, "DD-PBE0": 3.36, "HISS": 3.45, "HSE06, relaxed": 3.67}, {"member": "cell 4, site 79 (In2Ga)", "note": "Its own metals are In2GaZn.", "r²SCAN": 4.03, "HSE06": 3.81, "DD-PBE0": 3.47, "HISS": 3.64, "HSE06, relaxed": 3.78}, {"member": "cell 5, site 146 (InGaZn)", "note": "Its own metals are In2GaZn.", "r²SCAN": 4.77, "HSE06": 4.62, "DD-PBE0": 4.28, "HISS": 4.57, "HSE06, relaxed": 4.58}, {"member": "cell 5, site 77 (In2Zn2)", "r²SCAN": 4.21, "HSE06": 3.97, "DD-PBE0": 3.62, "HISS": 3.76, "HSE06, relaxed": 3.93}, {"member": "cell 6, site 131 (In3)", "note": "Its own metals are In4.", "r²SCAN": 4.46, "HSE06": 4.2, "DD-PBE0": 3.85, "HISS": 4.02, "HSE06, relaxed": 4.15}, {"member": "cell 6, site 99 (In2Ga)", "r²SCAN": 4.36, "HSE06": 4.2, "DD-PBE0": 3.87, "HISS": 4.08, "HSE06, relaxed": 4.16}, {"member": "cell 7, site 160 (Ga2Zn)", "note": "Its own metals are Ga3Zn.", "r²SCAN": 4.11, "HSE06": 3.9, "DD-PBE0": 3.55, "HISS": 3.72, "HSE06, relaxed": 3.85}, {"member": "cell 7, site 90 (InGa2)", "r²SCAN": 4.32, "HSE06": 4.12, "DD-PBE0": 3.78, "HISS": 3.95, "HSE06, relaxed": 4.06}, {"member": "cell 8, site 147 (InGa2Zn)", "r²SCAN": 3.9, "HSE06": 3.6, "DD-PBE0": 3.24, "HISS": 3.24, "HSE06, relaxed": 3.56}, {"member": "cell 8, site 152 (In3Zn)", "r²SCAN": 4.27, "HSE06": 4.03, "DD-PBE0": 3.7, "HISS": 3.91, "HSE06, relaxed": 4.0}], "agreement": {"margin": 0.05, "all methods": {"on_each_member's_sign": {"agree": 16, "disagree": 0}, "on_each_pair's_order": {"agree": 94, "disagree": 5, "too_close_to_tell": 21}}, "HSE06 against r²SCAN": {"on_each_member's_sign": {"agree": 16, "disagree": 0}, "on_each_pair's_order": {"agree": 99, "disagree": 1, "too_close_to_tell": 20}, "mean_difference": -0.212, "mean_absolute_difference_as_percent_of_the_mean_size": 5.1, "mean_absolute_difference_in_changes_between_members_as_percent_of_their_mean_size": 19.3}, "DD-PBE0 against r²SCAN": {"on_each_member's_sign": {"agree": 16, "disagree": 0}, "on_each_pair's_order": {"agree": 99, "disagree": 1, "too_close_to_tell": 20}, "mean_difference": -0.554, "mean_absolute_difference_as_percent_of_the_mean_size": 13.3, "mean_absolute_difference_in_changes_between_members_as_percent_of_their_mean_size": 22.3}, "HISS against r²SCAN": {"on_each_member's_sign": {"agree": 16, "disagree": 0}, "on_each_pair's_order": {"agree": 94, "disagree": 5, "too_close_to_tell": 21}, "mean_difference": -0.38, "mean_absolute_difference_as_percent_of_the_mean_size": 9.1, "mean_absolute_difference_in_changes_between_members_as_percent_of_their_mean_size": 47.4}, "HSE06, relaxed against r²SCAN": {"on_each_member's_sign": {"agree": 16, "disagree": 0}, "on_each_pair's_order": {"agree": 97, "disagree": 1, "too_close_to_tell": 22}, "mean_difference": -0.253, "mean_absolute_difference_as_percent_of_the_mean_size": 6.0, "mean_absolute_difference_in_changes_between_members_as_percent_of_their_mean_size": 21.8}}}, {"quantity": "the energy of filling the same site's vacancy from ½N₂, from charge 0 to −1, with electrons at the conduction edge, in eV", "methods_and_checks": ["Plane-wave PAW DFT in our DFT code, in periodic amorphous cells of about 72 metal atoms that a learned potential quenched and r²SCAN relaxed. r²SCAN found the structures, and the hybrids are single points there. DD-PBE0 has 1/ε∞ of exact exchange, and HISS is a double range-separated hybrid. Each site is an O that was chosen at random, apart from its cell's others. \"HSE06, relaxed\" is no single point, but has each structure converged again in HSE06. At each charge DFT relaxed starting structures about the site. Where a first round of those gave a form of the wanted sort, with an even number of electrons, a learned potential proposed more. The lowest form of that sort was taken, which needn't be the lowest in the cell. Where hops were searched, it then settled, step by step, into any lower minimum that it reaches with its charge kept, either over less than 0.2 eV or, if that minimum is no hop away, by a way no higher than its lowest hop. The film wasn't annealed about it. At −1 it's the ion N³⁻ at the chosen O's site, or within 2.5 Å of it. At 0 that N has one hole, and at +1 it's bonded to a neighbouring O, wherever the two then lie. A lone N with two holes, or one that is bonded to several O, wasn't searched. A single hole counts as trapped if two atoms have at least 0.45 of its spin in r²SCAN, by Hirshfeld's moments. r²SCAN tends to spread a hole, and to distort the film too little about it. It may find none where a hybrid would, and the hybrids' single points may bind one too weakly. That, or a missed form, would make the correlation energy U too low. A formation energy has the Fermi level at the same method's conduction edge, counts N from ½N₂ and O from ½O₂ at rest, and has Kumagai and Oba's correction for a charge's images. A level (q/q′) is the Fermi level at which those charges' lowest forms tie. Unless they say otherwise, levels are counted from the same method's conduction edge in the perfect cell, with its atoms at rest, so a positive one is in the band. The valence edge is that cell's highest filled level, and a level under it means that the holes would rather be in the band. Two charges' forms may lie at different places, and what is calculated from both then includes the energy of that move. A site that has no such form, as one that traps nothing, has no value. At 30 sites of ten such defects in three compositions, r²SCAN's search was repeated with up to twice the starts and other random shakes. Of their 55 forms, 51 kept their energy within 0.05 eV. The other four differed by 0.3 to 0.5 eV (20 to 35% of r²SCAN's mean gap), two each way, so a search can miss a lower form. In cells four times as large, relaxed again in r²SCAN at the lower cutoff and with no new search, 55 formation energies moved by 0.13 eV, and 39 levels by 0.12 (root mean squares; both about 9% of that gap). Those of charged added O, of two holes and of two trapped electrons moved by up to 0.5. At the same structures, 16 r²SCAN levels differed in VASP by 0.04 eV, and 47 formation energies by 0.08 (root mean squares; 3 and 6% of that gap). From each method's conduction edge, 27 two-electron levels of added O, and of N, F or Cl in an O's place, lay on average 0.60 eV higher in r²SCAN than in the RPA with G₀W₀'s edge, and 0.42 higher in HSE06 (20 and 14% of G₀W₀'s gap). DD-PBE0's and HISS's differed from the RPA's by 2 and 4% of it (root mean squares). No energy or level of this defect in an amorphous film was compared with a measurement, so those and their trends with composition are unchecked. In crystals, the enthalpies of making Zn₃N₂, GaN and InN from their metals' oxides and N₂, with O₂ given off, were compared with measured ones, at 298 K and with r²SCAN's harmonic modes. HSE06's were 8% too low (0.39 eV for each N; a root mean square), which misses our bar of 0.2 eV, DD-PBE0's 8%, r²SCAN's 6% and HISS's 3%. HSE06's changes between metals were off by 22% of the measured changes, within our bar of 50%. In crystalline ZnO, the (0/−1) level's depth under the conduction edge was compared with a measured optical threshold. HSE06's was 45% too shallow (0.95 eV), which misses our bar of 0.3 eV, r²SCAN's 72%, DD-PBE0's 30% and HISS's 27%, though a threshold can overstate a level's depth. There HSE06 puts most of the neutral form's hole on N, as is observed. The level's change between oxides is unchecked. HSE06's gap of amorphous InGaZnO₄ is 21% under measured ones, and DD-PBE0's and HISS's are 8 to 9% over."], "members": [{"member": "cell 1, site 106 (In4)", "r²SCAN": 0.0, "HSE06": 0.01, "DD-PBE0": -0.39, "HISS": -0.64, "HSE06, relaxed": -0.01}, {"member": "cell 1, site 74 (In2Zn2)", "r²SCAN": 0.23, "HSE06": 0.21, "DD-PBE0": -0.2, "HISS": -0.51, "HSE06, relaxed": 0.19}, {"member": "cell 2, site 107 (In3Zn)", "r²SCAN": 0.34, "HSE06": 0.31, "DD-PBE0": -0.1, "HISS": -0.43, "HSE06, relaxed": 0.25}, {"member": "cell 2, site 152 (InGa2)", "r²SCAN": 0.12, "HSE06": 0.08, "DD-PBE0": -0.31, "HISS": -0.54, "HSE06, relaxed": 0.04}, {"member": "cell 3, site 115 (In3Zn)", "r²SCAN": 0.49, "HSE06": 0.49, "DD-PBE0": 0.1, "HISS": -0.11, "HSE06, relaxed": 0.44}, {"member": "cell 3, site 146 (InGaZn)", "r²SCAN": 0.24, "HSE06": 0.3, "DD-PBE0": -0.06, "HISS": -0.07, "HSE06, relaxed": 0.26}, {"member": "cell 4, site 79 (In2Ga)", "r²SCAN": 0.36, "HSE06": 0.35, "DD-PBE0": -0.03, "HISS": -0.25, "HSE06, relaxed": 0.3}, {"member": "cell 5, site 146 (InGaZn)", "r²SCAN": 1.04, "HSE06": 1.02, "DD-PBE0": 0.63, "HISS": 0.44, "HSE06, relaxed": 0.98}, {"member": "cell 5, site 77 (In2Zn2)", "r²SCAN": 0.08, "HSE06": 0.07, "DD-PBE0": -0.33, "HISS": -0.58, "HSE06, relaxed": 0.03}, {"member": "cell 6, site 131 (In3)", "r²SCAN": 1.75, "HSE06": 1.7, "DD-PBE0": 1.3, "HISS": 1.07, "HSE06, relaxed": 1.65}, {"member": "cell 6, site 99 (In2Ga)", "r²SCAN": 0.67, "HSE06": 0.71, "DD-PBE0": 0.33, "HISS": 0.15, "HSE06, relaxed": 0.67}, {"member": "cell 7, site 160 (Ga2Zn)", "r²SCAN": 0.36, "HSE06": 0.28, "DD-PBE0": -0.12, "HISS": -0.44, "HSE06, relaxed": 0.23}, {"member": "cell 7, site 90 (InGa2)", "r²SCAN": 0.81, "HSE06": 0.8, "DD-PBE0": 0.41, "HISS": 0.13, "HSE06, relaxed": 0.75}, {"member": "cell 8, site 147 (InGa2Zn)", "r²SCAN": -0.39, "HSE06": -0.5, "DD-PBE0": -0.91, "HISS": -1.32, "HSE06, relaxed": -0.52}, {"member": "cell 8, site 152 (In3Zn)", "r²SCAN": 1.38, "HSE06": 1.31, "DD-PBE0": 0.91, "HISS": 0.63, "HSE06, relaxed": 1.26}], "agreement": {"margin": 0.05, "all methods": {"on_each_member's_sign": {"agree": 6, "disagree": 8, "too_close_to_tell": 1}, "on_each_pair's_order": {"agree": 91, "disagree": 3, "too_close_to_tell": 11}}, "HSE06 against r²SCAN": {"on_each_member's_sign": {"agree": 14, "disagree": 0, "too_close_to_tell": 1}, "on_each_pair's_order": {"agree": 97, "disagree": 0, "too_close_to_tell": 8}, "mean_difference": -0.0227, "mean_absolute_difference_as_percent_of_the_mean_size": 6.8, "mean_absolute_difference_in_changes_between_members_as_percent_of_their_mean_size": 8.1}, "DD-PBE0 against r²SCAN": {"on_each_member's_sign": {"agree": 7, "disagree": 6, "too_close_to_tell": 2}, "on_each_pair's_order": {"agree": 97, "disagree": 1, "too_close_to_tell": 7}, "mean_difference": -0.417, "mean_absolute_difference_as_percent_of_the_mean_size": 75.7, "mean_absolute_difference_in_changes_between_members_as_percent_of_their_mean_size": 10.0}, "HISS against r²SCAN": {"on_each_member's_sign": {"agree": 6, "disagree": 8, "too_close_to_tell": 1}, "on_each_pair's_order": {"agree": 94, "disagree": 3, "too_close_to_tell": 8}, "mean_difference": -0.663, "mean_absolute_difference_as_percent_of_the_mean_size": 120.5, "mean_absolute_difference_in_changes_between_members_as_percent_of_their_mean_size": 24.4}, "HSE06, relaxed against r²SCAN": {"on_each_member's_sign": {"agree": 12, "disagree": 0, "too_close_to_tell": 3}, "on_each_pair's_order": {"agree": 94, "disagree": 0, "too_close_to_tell": 11}, "mean_difference": -0.064, "mean_absolute_difference_as_percent_of_the_mean_size": 12.1, "mean_absolute_difference_in_changes_between_members_as_percent_of_their_mean_size": 8.6}}}, {"quantity": "the energy of filling the same site's vacancy from ½N₂, from charge +2 to −1, with electrons at the conduction edge, in eV", "methods_and_checks": ["Plane-wave PAW DFT in our DFT code, in periodic amorphous cells of about 72 metal atoms that a learned potential quenched and r²SCAN relaxed. r²SCAN found the structures, and the hybrids are single points there. DD-PBE0 has 1/ε∞ of exact exchange, and HISS is a double range-separated hybrid. Each site is an O that was chosen at random, apart from its cell's others. \"HSE06, relaxed\" is no single point, but has each structure converged again in HSE06. At each charge DFT relaxed starting structures about the site. Where a first round of those gave a form of the wanted sort, with an even number of electrons, a learned potential proposed more. The lowest form of that sort was taken, which needn't be the lowest in the cell. Where hops were searched, it then settled, step by step, into any lower minimum that it reaches with its charge kept, either over less than 0.2 eV or, if that minimum is no hop away, by a way no higher than its lowest hop. The film wasn't annealed about it. At −1 it's the ion N³⁻ at the chosen O's site, or within 2.5 Å of it. At 0 that N has one hole, and at +1 it's bonded to a neighbouring O, wherever the two then lie. A lone N with two holes, or one that is bonded to several O, wasn't searched. A single hole counts as trapped if two atoms have at least 0.45 of its spin in r²SCAN, by Hirshfeld's moments. r²SCAN tends to spread a hole, and to distort the film too little about it. It may find none where a hybrid would, and the hybrids' single points may bind one too weakly. That, or a missed form, would make the correlation energy U too low. A formation energy has the Fermi level at the same method's conduction edge, counts N from ½N₂ and O from ½O₂ at rest, and has Kumagai and Oba's correction for a charge's images. A level (q/q′) is the Fermi level at which those charges' lowest forms tie. Unless they say otherwise, levels are counted from the same method's conduction edge in the perfect cell, with its atoms at rest, so a positive one is in the band. The valence edge is that cell's highest filled level, and a level under it means that the holes would rather be in the band. Two charges' forms may lie at different places, and what is calculated from both then includes the energy of that move. A site that has no such form, as one that traps nothing, has no value. At 30 sites of ten such defects in three compositions, r²SCAN's search was repeated with up to twice the starts and other random shakes. Of their 55 forms, 51 kept their energy within 0.05 eV. The other four differed by 0.3 to 0.5 eV (20 to 35% of r²SCAN's mean gap), two each way, so a search can miss a lower form. In cells four times as large, relaxed again in r²SCAN at the lower cutoff and with no new search, 55 formation energies moved by 0.13 eV, and 39 levels by 0.12 (root mean squares; both about 9% of that gap). Those of charged added O, of two holes and of two trapped electrons moved by up to 0.5. At the same structures, 16 r²SCAN levels differed in VASP by 0.04 eV, and 47 formation energies by 0.08 (root mean squares; 3 and 6% of that gap). From each method's conduction edge, 27 two-electron levels of added O, and of N, F or Cl in an O's place, lay on average 0.60 eV higher in r²SCAN than in the RPA with G₀W₀'s edge, and 0.42 higher in HSE06 (20 and 14% of G₀W₀'s gap). DD-PBE0's and HISS's differed from the RPA's by 2 and 4% of it (root mean squares). No energy or level of this defect in an amorphous film was compared with a measurement, so those and their trends with composition are unchecked. In crystals, the enthalpies of making Zn₃N₂, GaN and InN from their metals' oxides and N₂, with O₂ given off, were compared with measured ones, at 298 K and with r²SCAN's harmonic modes. HSE06's were 8% too low (0.39 eV for each N; a root mean square), which misses our bar of 0.2 eV, DD-PBE0's 8%, r²SCAN's 6% and HISS's 3%. HSE06's changes between metals were off by 22% of the measured changes, within our bar of 50%. In crystalline ZnO, the (0/−1) level's depth under the conduction edge was compared with a measured optical threshold. HSE06's was 45% too shallow (0.95 eV), which misses our bar of 0.3 eV, r²SCAN's 72%, DD-PBE0's 30% and HISS's 27%, though a threshold can overstate a level's depth. There HSE06 puts most of the neutral form's hole on N, as is observed. The level's change between oxides is unchecked. HSE06's gap of amorphous InGaZnO₄ is 21% under measured ones, and DD-PBE0's and HISS's are 8 to 9% over."], "members": [{"member": "cell 1, site 106 (In4)", "r²SCAN": -0.07, "HSE06": -0.71, "DD-PBE0": -1.86, "HISS": -2.26, "HSE06, relaxed": -0.79}, {"member": "cell 1, site 74 (In2Zn2)", "r²SCAN": 0.69, "HSE06": 0.43, "DD-PBE0": -0.67, "HISS": -0.63, "HSE06, relaxed": 0.34}, {"member": "cell 2, site 107 (In3Zn)", "r²SCAN": 0.46, "HSE06": 0.04, "DD-PBE0": -1.1, "HISS": -1.38, "HSE06, relaxed": -0.11}, {"member": "cell 2, site 152 (InGa2)", "r²SCAN": 1.0, "HSE06": 0.66, "DD-PBE0": -0.44, "HISS": -0.52, "HSE06, relaxed": 0.53}, {"member": "cell 3, site 115 (In3Zn)", "r²SCAN": 1.07, "HSE06": 0.77, "DD-PBE0": -0.32, "HISS": -0.38, "HSE06, relaxed": 0.62}, {"member": "cell 3, site 146 (InGaZn)", "r²SCAN": 1.14, "HSE06": 0.81, "DD-PBE0": -0.31, "HISS": -0.48, "HSE06, relaxed": 0.64}, {"member": "cell 4, site 79 (In2Ga)", "r²SCAN": 0.95, "HSE06": 0.62, "DD-PBE0": -0.48, "HISS": -0.56, "HSE06, relaxed": 0.5}, {"member": "cell 5, site 146 (InGaZn)", "r²SCAN": 1.15, "HSE06": 0.72, "DD-PBE0": -0.4, "HISS": -0.52, "HSE06, relaxed": 0.64}, {"member": "cell 5, site 77 (In2Zn2)", "r²SCAN": -0.02, "HSE06": -0.52, "DD-PBE0": -1.66, "HISS": -1.88, "HSE06, relaxed": -0.59}, {"member": "cell 6, site 131 (In3)", "r²SCAN": 1.57, "HSE06": 1.18, "DD-PBE0": 0.08, "HISS": 0.01, "HSE06, relaxed": 1.07}, {"member": "cell 6, site 99 (In2Ga)", "r²SCAN": 0.15, "HSE06": -0.29, "DD-PBE0": -1.4, "HISS": -1.63, "HSE06, relaxed": -0.41}, {"member": "cell 7, site 160 (Ga2Zn)", "r²SCAN": 1.53, "HSE06": 1.06, "DD-PBE0": -0.07, "HISS": -0.29, "HSE06, relaxed": 0.96}, {"member": "cell 7, site 90 (InGa2)", "r²SCAN": 1.35, "HSE06": 0.84, "DD-PBE0": -0.3, "HISS": -0.61, "HSE06, relaxed": 0.74}, {"member": "cell 8, site 147 (InGa2Zn)", "r²SCAN": -0.13, "HSE06": -0.69, "DD-PBE0": -1.84, "HISS": -2.26, "HSE06, relaxed": -0.77}, {"member": "cell 8, site 152 (In3Zn)", "r²SCAN": 1.41, "HSE06": 0.97, "DD-PBE0": -0.14, "HISS": -0.28, "HSE06, relaxed": 0.87}], "agreement": {"margin": 0.05, "all methods": {"on_each_member's_sign": {"agree": 2, "disagree": 11, "too_close_to_tell": 2}, "on_each_pair's_order": {"agree": 88, "disagree": 6, "too_close_to_tell": 11}}, "HSE06 against r²SCAN": {"on_each_member's_sign": {"agree": 12, "disagree": 1, "too_close_to_tell": 2}, "on_each_pair's_order": {"agree": 97, "disagree": 0, "too_close_to_tell": 8}, "mean_difference": -0.424, "mean_absolute_difference_as_percent_of_the_mean_size": 50.1, "mean_absolute_difference_in_changes_between_members_as_percent_of_their_mean_size": 17.3}, "DD-PBE0 against r²SCAN": {"on_each_member's_sign": {"agree": 3, "disagree": 11, "too_close_to_tell": 1}, "on_each_pair's_order": {"agree": 95, "disagree": 1, "too_close_to_tell": 9}, "mean_difference": -1.54, "mean_absolute_difference_as_percent_of_the_mean_size": 182.5, "mean_absolute_difference_in_changes_between_members_as_percent_of_their_mean_size": 20.3}, "HISS against r²SCAN": {"on_each_member's_sign": {"agree": 2, "disagree": 11, "too_close_to_tell": 2}, "on_each_pair's_order": {"agree": 88, "disagree": 6, "too_close_to_tell": 11}, "mean_difference": -1.73, "mean_absolute_difference_as_percent_of_the_mean_size": 204.3, "mean_absolute_difference_in_changes_between_members_as_percent_of_their_mean_size": 41.4}, "HSE06, relaxed against r²SCAN": {"on_each_member's_sign": {"agree": 12, "disagree": 2, "too_close_to_tell": 1}, "on_each_pair's_order": {"agree": 98, "disagree": 0, "too_close_to_tell": 7}, "mean_difference": -0.534, "mean_absolute_difference_as_percent_of_the_mean_size": 63.1, "mean_absolute_difference_in_changes_between_members_as_percent_of_their_mean_size": 14.6}}}]}